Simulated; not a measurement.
{"material": "Ru in Ag at 450 K", "family": "solutes at the grain boundaries of a chip's metals", "design": {"metal": "Ag", "solute": "Ru", "kelvin": 450}, "subject": "A solute's segregation to high-angle grain boundaries of a metal", "method": "The DFT code: r²SCAN with PAW at 420 eV and Gaussian smearing of 0.2 eV, extrapolated to none, with spin where the host is Ni, and a starting spin on solutes that may keep one. One solute lies in a cube of 108 atoms, or at one of three high-angle boundaries in a periodic bicrystal of 88 to 100. The learned potential PET-OMat (or PET-MAD, for O and F in Ni) picks up to four sites at each, and DFT relaxes them. The boundaries' widths, the harmonic vibrations and the thermal expansion come from such a potential. White and Coghlan's isotherm combines the sites. Each energy is corrected, from DFT's stress, for the strain that the cell would release if the grain could swell or the boundary widen. The boundary's stiffness is the potential's.", "check_against_measurements": {"summary": "Fourteen pairs, eleven in Cu or Ni and one each in Al, Pt and Nb, were compared with tracer diffusion, Auger spectra, microanalysis and boundary energies (among them Divinski and co-workers' on Ag, Bi, Ge and Ni in Cu), whose methods can differ by 0.3 eV, and by 0.9 for Fe in Cu. The change between two solutes, which was tested only in Cu and Ni, was 0.28 eV off, against 0.46 for predicting no change (in Cu alone, 0.27 against 0.34), with 17 of 18 large changes in the right direction, and our values were on average 0.2 eV too strong, and up to 0.5, or 0.7 for Co in Nb, a metal that isn't offered because one of our boundaries in it is unsound. The measured values were about 0.6 of ours, so the error grows with the strength, and none stronger than −1.1 eV was checked outside Fe. In Fe, which isn't offered, ten pairs did worse than predicting no change (0.55 against 0.35). Six more pairs, whose measurements are probably only bounds, came out 0.2 to 0.7 eV stronger than those, and nothing checks a solute in Ag, the deepest site or the added volume. The clean boundaries' energies, which the reports print, failed a check against hot metals (0.92 J/m² in Cu, against 0.63).", "properties": {"free energy of segregation to the boundaries": {"bar": "missed, with an error in a change of 0.28 eV on the fourteen pairs that we picked after seeing the measurements and before calculating, which is just at the bar and beats the 0.46 of predicting no change, and of 0.47 eV, with 12 of 18 large changes in the right direction, under the rules as first written, where predicting no change gives 0.39", "least_change_taken_as_resolved": "0.55 eV"}}, "failed": {"a clean boundary's energy": "an error in a change of 0.60 in the logarithm, against a bar of 0.30 and 0.50 for predicting no change"}}, "limits": "Three ordered boundaries stand for a polycrystal's. The sites fill independently, so solutes neither attract nor repel one another, beyond their own images 7 to 10 Å away. Whether the solute would dissolve or precipitate isn't tested. A site is set aside if the boundary rebuilds around it and stays so without the solute. In the small cell one grain can slide about 1 Å towards a solute. Such sites are kept, and their number is rough. A solute with no preference comes out near −0.05 eV, since the sites that are counted can make several monolayers. A solute with spin starts from one state in each cell, and no lower one is sought. In test cells of non-magnetic metals, of which only Cu's had a grain boundary, other starts lowered none by more than 0.13 eV, except Co in Au (0.7 eV).", "values": [{"property": "volume that one dissolved atom adds", "value": -2.794, "unit": "Å³"}, {"property": "free energy of segregation to the boundaries", "value": -0.042, "unit": "eV"}, {"property": "segregation energy at the deepest site that was calculated", "value": -0.045, "unit": "eV"}], "free_energy_of_segregation_eV_by_kelvin": {"400": -0.04, "500": -0.044, "600": -0.05, "700": -0.056, "800": -0.062, "900": -0.07}, "report": "Ag is fcc here, with a = 4.105 Å and a bulk modulus of 102 GPa.\nIn the grain, Ru (in place of one Ag, 12 neighbours at 2.88 Å and the next at 4.11, +1.6 µB) changes the volume by -2.79 Å³, or -16% of one Ag atom's. The learned potential PET-OMat relaxed that cell, and r²SCAN relaxed it further.\nThe energy to move one Ru from the grain to each site, without vibrations, so that a negative one attracts it. The learned potential PET-OMat picked and first relaxed these sites, and r²SCAN in the DFT code relaxed them further wherever its forces asked for that. A site's number names a place in that clean boundary, and is the same for every solute in this metal. Its count can take in other sites that are nearly alike.\n  Σ5(210) tilt, clean 0.58 J/m² at 0 K:\n    -0.05 eV, counted as 10.6 sites/nm² (in place of one Ag, 0.0 Å from site 6, 12 neighbours at 2.75–2.95 Å and the next at 4.07, +1.5 µB)\n    +0.04 eV, counted as 10.6 sites/nm² (in place of one Ag, 0.0 Å from site 4, 12 neighbours at 2.78–3.00 Å and the next at 3.99, +1.6 µB)\n    +0.12 eV, counted as 10.6 sites/nm² (in place of one Ag, 0.1 Å from site 2, 11 neighbours at 2.79–2.95 Å and the next at 3.88, +1.7 µB)\n    +0.33 eV, counted as 5.3 sites/nm² (interstitial, 11 neighbours at 2.60–3.26 Å and the next at 4.14, +1.1 µB)\n  Σ9(221) tilt, clean 0.45 J/m² at 0 K:\n    -0.02 eV, counted as 11.9 sites/nm² (in place of one Ag, 0.0 Å from site 8, with like sites only 2.90 Å apart, 12 neighbours at 2.80–2.90 Å and the next at 4.04, +1.6 µB)\n    +0.04 eV, counted as 4.0 sites/nm² (in place of one Ag, 0.0 Å from site 10, with like sites only 2.90 Å apart, 12 neighbours at 2.83–2.91 Å and the next at 4.08, +1.6 µB)\n    +0.16 eV, counted as 7.9 sites/nm² (in place of one Ag, 0.1 Å from site 4, with like sites only 2.90 Å apart, 11 neighbours at 2.84–2.89 Å and the next at 3.69, +1.6 µB)\n  Σ5(100) twist, clean 0.47 J/m² at 0 K:\n    -0.03 eV, counted as 23.7 sites/nm² (in place of one Ag, 0.0 Å from site 4, 12 neighbours at 2.84–2.90 Å and the next at 4.07, +1.5 µB)\n    +0.13 eV, counted as 4.7 sites/nm² (in place of one Ag, 0.0 Å from site 2, 12 neighbours at 2.94–3.03 Å and the next at 4.06, +1.9 µB)\n    +0.14 eV, counted as 19.0 sites/nm² (in place of one Ag, 0.1 Å from site 1, with like sites only 2.71 Å apart, 10 neighbours at 2.66–2.93 Å and the next at 3.75, +1.6 µB)\nTo the three boundaries together, at 450 K and a quarter of a monolayer, the free energy of segregation is -0.04 eV. It would be -0.04 without the vibrations and thermal expansion, which are the learned potential's, on the structures that it relaxed.", "cells": [{"cell": "clean grain", "dft_version": "0.2.0", "k_mesh": [6, 6, 6], "energy_eV": -821225.5032094361, "stress_GPa": [[0.0319, -0.0, 0.0], [-0.0, 0.0319, -0.0], [0.0, -0.0, 0.0319]], "total_site_moment_bohr_magnetons": 0.0, "start_made_by": "the ideal lattice", "start_angstrom": {"symbols": ["Ag", "Ag", "Ag", "Ag", "Ag", "Ag", "Ag", "Ag", "Ag", "Ag", "Ag", "Ag", "Ag", "Ag", "Ag", "Ag", "Ag", "Ag", "Ag", "Ag", "Ag", "Ag", "Ag", "Ag", "Ag", "Ag", "Ag", "Ag", "Ag", "Ag", "Ag", "Ag", "Ag", "Ag", "Ag", "Ag", "Ag", "Ag", "Ag", "Ag", "Ag", "Ag", "Ag", "Ag", "Ag", "Ag", "Ag", "Ag", "Ag", "Ag", "Ag", "Ag", "Ag", "Ag", "Ag", "Ag", "Ag", "Ag", "Ag", "Ag", "Ag", "Ag", "Ag", "Ag", "Ag", "Ag", "Ag", "Ag", "Ag", "Ag", "Ag", "Ag", "Ag", "Ag", "Ag", "Ag", "Ag", "Ag", "Ag", "Ag", "Ag", "Ag", "Ag", "Ag", "Ag", "Ag", "Ag", "Ag", "Ag", "Ag", "Ag", "Ag", "Ag", "Ag", "Ag", "Ag", "Ag", "Ag", "Ag", "Ag", "Ag", "Ag", "Ag", "Ag", "Ag", "Ag", "Ag", "Ag"], "cell": [[12.3144, 0.0, 0.0], [0.0, 12.3144, 0.0], [0.0, 0.0, 12.3144]], "positions": [[0.0, 0.0, 0.0], [0.0, 2.0524, 2.0524], [2.0524, 0.0, 2.0524], [2.0524, 2.0524, 0.0], [0.0, 0.0, 4.1048], [0.0, 2.0524, 6.1572], [2.0524, 0.0, 6.1572], [2.0524, 2.0524, 4.1048], [0.0, 0.0, 8.2096], [0.0, 2.0524, 10.262], [2.0524, 0.0, 10.262], [2.0524, 2.0524, 8.2096], [0.0, 4.1048, 0.0], [0.0, 6.1572, 2.0524], [2.0524, 4.1048, 2.0524], [2.0524, 6.1572, 0.0], [0.0, 4.1048, 4.1048], [0.0, 6.1572, 6.1572], [2.0524, 4.1048, 6.1572], [2.0524, 6.1572, 4.1048], [0.0, 4.1048, 8.2096], [0.0, 6.1572, 10.262], [2.0524, 4.1048, 10.262], [2.0524, 6.1572, 8.2096], [0.0, 8.2096, 0.0], [0.0, 10.262, 2.0524], [2.0524, 8.2096, 2.0524], [2.0524, 10.262, 0.0], [0.0, 8.2096, 4.1048], [0.0, 10.262, 6.1572], [2.0524, 8.2096, 6.1572], [2.0524, 10.262, 4.1048], [0.0, 8.2096, 8.2096], [0.0, 10.262, 10.262], [2.0524, 8.2096, 10.262], [2.0524, 10.262, 8.2096], [4.1048, 0.0, 0.0], [4.1048, 2.0524, 2.0524], [6.1572, 0.0, 2.0524], [6.1572, 2.0524, 0.0], [4.1048, 0.0, 4.1048], [4.1048, 2.0524, 6.1572], [6.1572, 0.0, 6.1572], [6.1572, 2.0524, 4.1048], [4.1048, 0.0, 8.2096], [4.1048, 2.0524, 10.262], [6.1572, 0.0, 10.262], [6.1572, 2.0524, 8.2096], [4.1048, 4.1048, 0.0], [4.1048, 6.1572, 2.0524], [6.1572, 4.1048, 2.0524], [6.1572, 6.1572, 0.0], [4.1048, 4.1048, 4.1048], [4.1048, 6.1572, 6.1572], [6.1572, 4.1048, 6.1572], [6.1572, 6.1572, 4.1048], [4.1048, 4.1048, 8.2096], [4.1048, 6.1572, 10.262], [6.1572, 4.1048, 10.262], [6.1572, 6.1572, 8.2096], [4.1048, 8.2096, 0.0], [4.1048, 10.262, 2.0524], [6.1572, 8.2096, 2.0524], [6.1572, 10.262, 0.0], [4.1048, 8.2096, 4.1048], [4.1048, 10.262, 6.1572], [6.1572, 8.2096, 6.1572], [6.1572, 10.262, 4.1048], [4.1048, 8.2096, 8.2096], [4.1048, 10.262, 10.262], [6.1572, 8.2096, 10.262], [6.1572, 10.262, 8.2096], [8.2096, 0.0, 0.0], [8.2096, 2.0524, 2.0524], [10.262, 0.0, 2.0524], [10.262, 2.0524, 0.0], [8.2096, 0.0, 4.1048], [8.2096, 2.0524, 6.1572], [10.262, 0.0, 6.1572], [10.262, 2.0524, 4.1048], [8.2096, 0.0, 8.2096], [8.2096, 2.0524, 10.262], [10.262, 0.0, 10.262], [10.262, 2.0524, 8.2096], [8.2096, 4.1048, 0.0], [8.2096, 6.1572, 2.0524], [10.262, 4.1048, 2.0524], [10.262, 6.1572, 0.0], [8.2096, 4.1048, 4.1048], [8.2096, 6.1572, 6.1572], [10.262, 4.1048, 6.1572], [10.262, 6.1572, 4.1048], [8.2096, 4.1048, 8.2096], [8.2096, 6.1572, 10.262], [10.262, 4.1048, 10.262], [10.262, 6.1572, 8.2096], [8.2096, 8.2096, 0.0], [8.2096, 10.262, 2.0524], [10.262, 8.2096, 2.0524], [10.262, 10.262, 0.0], [8.2096, 8.2096, 4.1048], [8.2096, 10.262, 6.1572], [10.262, 8.2096, 6.1572], [10.262, 10.262, 4.1048], [8.2096, 8.2096, 8.2096], [8.2096, 10.262, 10.262], [10.262, 8.2096, 10.262], [10.262, 10.262, 8.2096]]}, "relaxed_by_dft_angstrom": {"symbols": ["Ag", "Ag", "Ag", "Ag", "Ag", "Ag", "Ag", "Ag", "Ag", "Ag", "Ag", "Ag", "Ag", "Ag", "Ag", "Ag", "Ag", "Ag", "Ag", "Ag", "Ag", "Ag", "Ag", "Ag", "Ag", "Ag", "Ag", "Ag", "Ag", "Ag", "Ag", "Ag", "Ag", "Ag", "Ag", "Ag", "Ag", "Ag", "Ag", "Ag", "Ag", "Ag", "Ag", "Ag", "Ag", "Ag", "Ag", "Ag", "Ag", "Ag", "Ag", "Ag", "Ag", "Ag", "Ag", "Ag", "Ag", "Ag", "Ag", "Ag", "Ag", "Ag", "Ag", "Ag", "Ag", "Ag", "Ag", "Ag", "Ag", "Ag", "Ag", "Ag", "Ag", "Ag", "Ag", "Ag", "Ag", "Ag", "Ag", "Ag", "Ag", "Ag", "Ag", "Ag", "Ag", "Ag", "Ag", "Ag", "Ag", "Ag", "Ag", "Ag", "Ag", "Ag", "Ag", "Ag", "Ag", "Ag", "Ag", "Ag", "Ag", "Ag", "Ag", "Ag", "Ag", "Ag", "Ag", "Ag"], "cell": [[12.3144, 0.0, 0.0], [0.0, 12.3144, 0.0], [0.0, 0.0, 12.3144]], "positions": [[0.0, 0.0, 0.0], [0.0, 2.0524, 2.0524], [2.0524, 0.0, 2.0524], [2.0524, 2.0524, 0.0], [0.0, 0.0, 4.1048], [0.0, 2.0524, 6.1572], [2.0524, 0.0, 6.1572], [2.0524, 2.0524, 4.1048], [0.0, 0.0, 8.2096], [0.0, 2.0524, 10.262], [2.0524, 0.0, 10.262], [2.0524, 2.0524, 8.2096], [0.0, 4.1048, 0.0], [0.0, 6.1572, 2.0524], [2.0524, 4.1048, 2.0524], [2.0524, 6.1572, 0.0], [0.0, 4.1048, 4.1048], [0.0, 6.1572, 6.1572], [2.0524, 4.1048, 6.1572], [2.0524, 6.1572, 4.1048], [0.0, 4.1048, 8.2096], [0.0, 6.1572, 10.262], [2.0524, 4.1048, 10.262], [2.0524, 6.1572, 8.2096], [0.0, 8.2096, 0.0], [0.0, 10.262, 2.0524], [2.0524, 8.2096, 2.0524], [2.0524, 10.262, 0.0], [0.0, 8.2096, 4.1048], [0.0, 10.262, 6.1572], [2.0524, 8.2096, 6.1572], [2.0524, 10.262, 4.1048], [0.0, 8.2096, 8.2096], [0.0, 10.262, 10.262], [2.0524, 8.2096, 10.262], [2.0524, 10.262, 8.2096], [4.1048, 0.0, 0.0], [4.1048, 2.0524, 2.0524], [6.1572, 0.0, 2.0524], [6.1572, 2.0524, 0.0], [4.1048, 0.0, 4.1048], [4.1048, 2.0524, 6.1572], [6.1572, 0.0, 6.1572], [6.1572, 2.0524, 4.1048], [4.1048, 0.0, 8.2096], [4.1048, 2.0524, 10.262], [6.1572, 0.0, 10.262], [6.1572, 2.0524, 8.2096], [4.1048, 4.1048, 0.0], [4.1048, 6.1572, 2.0524], [6.1572, 4.1048, 2.0524], [6.1572, 6.1572, 0.0], [4.1048, 4.1048, 4.1048], [4.1048, 6.1572, 6.1572], [6.1572, 4.1048, 6.1572], [6.1572, 6.1572, 4.1048], [4.1048, 4.1048, 8.2096], [4.1048, 6.1572, 10.262], [6.1572, 4.1048, 10.262], [6.1572, 6.1572, 8.2096], [4.1048, 8.2096, 0.0], [4.1048, 10.262, 2.0524], [6.1572, 8.2096, 2.0524], [6.1572, 10.262, 0.0], [4.1048, 8.2096, 4.1048], [4.1048, 10.262, 6.1572], [6.1572, 8.2096, 6.1572], [6.1572, 10.262, 4.1048], [4.1048, 8.2096, 8.2096], [4.1048, 10.262, 10.262], [6.1572, 8.2096, 10.262], [6.1572, 10.262, 8.2096], [8.2096, 0.0, 0.0], [8.2096, 2.0524, 2.0524], [10.262, 0.0, 2.0524], [10.262, 2.0524, 0.0], [8.2096, 0.0, 4.1048], [8.2096, 2.0524, 6.1572], [10.262, 0.0, 6.1572], [10.262, 2.0524, 4.1048], [8.2096, 0.0, 8.2096], [8.2096, 2.0524, 10.262], [10.262, 0.0, 10.262], [10.262, 2.0524, 8.2096], [8.2096, 4.1048, 0.0], [8.2096, 6.1572, 2.0524], [10.262, 4.1048, 2.0524], [10.262, 6.1572, 0.0], [8.2096, 4.1048, 4.1048], [8.2096, 6.1572, 6.1572], [10.262, 4.1048, 6.1572], [10.262, 6.1572, 4.1048], [8.2096, 4.1048, 8.2096], [8.2096, 6.1572, 10.262], [10.262, 4.1048, 10.262], [10.262, 6.1572, 8.2096], [8.2096, 8.2096, 0.0], [8.2096, 10.262, 2.0524], [10.262, 8.2096, 2.0524], [10.262, 10.262, 0.0], [8.2096, 8.2096, 4.1048], [8.2096, 10.262, 6.1572], [10.262, 8.2096, 6.1572], [10.262, 10.262, 4.1048], [8.2096, 8.2096, 8.2096], [8.2096, 10.262, 10.262], [10.262, 8.2096, 10.262], [10.262, 10.262, 8.2096]]}}, {"cell": "grain with one Ru", "site": "in place of one Ag, 12 neighbours at 2.88 Å and the next at 4.11, +1.6 µB", "energy_from_the_grain_eV": 0.0, "dft_version": "0.2.0", "k_mesh": [6, 6, 6], "energy_eV": -819510.3534958112, "stress_GPa": [[0.1848, 0.0, -0.0], [0.0, 0.1848, -0.0], [-0.0, -0.0, 0.1848]], "total_site_moment_bohr_magnetons": 1.57, "start_made_by": "relaxation in the learned potential PET-OMat", "start_angstrom": {"symbols": ["Ru", "Ag", "Ag", "Ag", "Ag", "Ag", "Ag", "Ag", "Ag", "Ag", "Ag", "Ag", "Ag", "Ag", "Ag", "Ag", "Ag", "Ag", "Ag", "Ag", "Ag", "Ag", "Ag", "Ag", "Ag", "Ag", "Ag", "Ag", "Ag", "Ag", "Ag", "Ag", "Ag", "Ag", "Ag", "Ag", "Ag", "Ag", "Ag", "Ag", "Ag", "Ag", "Ag", "Ag", "Ag", "Ag", "Ag", "Ag", "Ag", "Ag", "Ag", "Ag", "Ag", "Ag", "Ag", "Ag", "Ag", "Ag", "Ag", "Ag", "Ag", "Ag", "Ag", "Ag", "Ag", "Ag", "Ag", "Ag", "Ag", "Ag", "Ag", "Ag", "Ag", "Ag", "Ag", "Ag", "Ag", "Ag", "Ag", "Ag", "Ag", "Ag", "Ag", "Ag", "Ag", "Ag", "Ag", "Ag", "Ag", "Ag", "Ag", "Ag", "Ag", "Ag", "Ag", "Ag", "Ag", "Ag", "Ag", "Ag", "Ag", "Ag", "Ag", "Ag", "Ag", "Ag", "Ag", "Ag"], "cell": [[12.3144, 0.0, 0.0], [0.0, 12.3144, 0.0], [0.0, 0.0, 12.3144]], "positions": [[0.001141, 0.002503, 0.005775], [0.001141, 2.029861, 2.033133], [2.028499, 0.002503, 2.033133], [2.028499, 2.029861, 0.005775], [0.001141, 0.002503, 4.112594], [0.001141, 2.053915, 6.162975], [2.052554, 0.002503, 6.162975], [2.04999, 2.051352, 4.107054], [0.001141, 0.002503, 8.213356], [0.001141, 2.029861, 10.292817], [2.028499, 0.002503, 10.292817], [2.04999, 2.051352, 8.218897], [0.001141, 4.109322, 0.005775], [0.001141, 6.159703, 2.057187], [2.04999, 4.103782, 2.054624], [2.052554, 6.159703, 0.005775], [0.001141, 4.097491, 4.100762], [0.001141, 6.159703, 6.162975], [2.050466, 4.105696, 6.162975], [2.050466, 6.159703, 4.108968], [0.001141, 4.097491, 8.225188], [0.001141, 6.159703, 10.268763], [2.04999, 4.103782, 10.271327], [2.050466, 6.159703, 8.216982], [0.001141, 8.210084, 0.005775], [0.001141, 10.289546, 2.033133], [2.04999, 8.215625, 2.054624], [2.028499, 10.289546, 0.005775], [0.001141, 8.221916, 4.100762], [0.001141, 10.265491, 6.162975], [2.050466, 8.21371, 6.162975], [2.04999, 10.268055, 4.107054], [0.001141, 8.221916, 8.225188], [0.001141, 10.289546, 10.292817], [2.04999, 8.215625, 10.271327], [2.04999, 10.268055, 8.218897], [4.10796, 0.002503, 0.005775], [4.10242, 2.051352, 2.054624], [6.158341, 0.002503, 2.057187], [6.158341, 2.053915, 0.005775], [4.096129, 0.002503, 4.100762], [4.104334, 2.051828, 6.162975], [6.158341, 0.002503, 6.162975], [6.158341, 2.051828, 4.108968], [4.096129, 0.002503, 8.225188], [4.10242, 2.051352, 10.271327], [6.158341, 0.002503, 10.268763], [6.158341, 2.051828, 8.216982], [4.096129, 4.097491, 0.005775], [4.104334, 6.159703, 2.055099], [6.158341, 4.105696, 2.055099], [6.158341, 6.159703, 0.005775], [4.103807, 4.105169, 4.108441], [4.104096, 6.159703, 6.162975], [6.158341, 4.105458, 6.162975], [6.158341, 6.159703, 4.108729], [4.103807, 4.105169, 8.21751], [4.104334, 6.159703, 10.270851], [6.158341, 4.105696, 10.270851], [6.158341, 6.159703, 8.217221], [4.096129, 8.221916, 0.005775], [4.10242, 10.268055, 2.054624], [6.158341, 8.21371, 2.055099], [6.158341, 10.265491, 0.005775], [4.103807, 8.214238, 4.108441], [4.104334, 10.267579, 6.162975], [6.158341, 8.213949, 6.162975], [6.158341, 10.267579, 4.108968], [4.103807, 8.214238, 8.21751], [4.10242, 10.268055, 10.271327], [6.158341, 8.21371, 10.270851], [6.158341, 10.267579, 8.216982], [8.208722, 0.002503, 0.005775], [8.214263, 2.051352, 2.054624], [10.288184, 0.002503, 2.033133], [10.288184, 2.029861, 0.005775], [8.220554, 0.002503, 4.100762], [8.212348, 2.051828, 6.162975], [10.264129, 0.002503, 6.162975], [10.266693, 2.051352, 4.107054], [8.220554, 0.002503, 8.225188], [8.214263, 2.051352, 10.271327], [10.288184, 0.002503, 10.292817], [10.266693, 2.051352, 8.218897], [8.220554, 4.097491, 0.005775], [8.212348, 6.159703, 2.055099], [10.266693, 4.103782, 2.054624], [10.264129, 6.159703, 0.005775], [8.212876, 4.105169, 4.108441], [8.212587, 6.159703, 6.162975], [10.266217, 4.105696, 6.162975], [10.266217, 6.159703, 4.108968], [8.212876, 4.105169, 8.21751], [8.212348, 6.159703, 10.270851], [10.266693, 4.103782, 10.271327], [10.266217, 6.159703, 8.216982], [8.220554, 8.221916, 0.005775], [8.214263, 10.268055, 2.054624], [10.266693, 8.215625, 2.054624], [10.288184, 10.289546, 0.005775], [8.212876, 8.214238, 4.108441], [8.212348, 10.267579, 6.162975], [10.266217, 8.21371, 6.162975], [10.266693, 10.268055, 4.107054], [8.212876, 8.214238, 8.21751], [8.214263, 10.268055, 10.271327], [10.266693, 8.215625, 10.271327], [10.266693, 10.268055, 8.218897]]}, "relaxed_by_dft_angstrom": {"symbols": ["Ru", "Ag", "Ag", "Ag", "Ag", "Ag", "Ag", "Ag", "Ag", "Ag", "Ag", "Ag", "Ag", "Ag", "Ag", "Ag", "Ag", "Ag", "Ag", "Ag", "Ag", "Ag", "Ag", "Ag", "Ag", "Ag", "Ag", "Ag", "Ag", "Ag", "Ag", "Ag", "Ag", "Ag", "Ag", "Ag", "Ag", "Ag", "Ag", "Ag", "Ag", "Ag", "Ag", "Ag", "Ag", "Ag", "Ag", "Ag", "Ag", "Ag", "Ag", "Ag", "Ag", "Ag", "Ag", "Ag", "Ag", "Ag", "Ag", "Ag", "Ag", "Ag", "Ag", "Ag", "Ag", "Ag", "Ag", "Ag", "Ag", "Ag", "Ag", "Ag", "Ag", "Ag", "Ag", "Ag", "Ag", "Ag", "Ag", "Ag", "Ag", "Ag", "Ag", "Ag", "Ag", "Ag", "Ag", "Ag", "Ag", "Ag", "Ag", "Ag", "Ag", "Ag", "Ag", "Ag", "Ag", "Ag", "Ag", "Ag", "Ag", "Ag", "Ag", "Ag", "Ag", "Ag", "Ag", "Ag"], "cell": [[12.3144, 0.0, 0.0], [0.0, 12.3144, 0.0], [0.0, 0.0, 12.3144]], "positions": [[0.001141, 0.002503, 0.005775], [0.001141, 2.037752, 2.041024], [2.03639, 0.002503, 2.041024], [2.03639, 2.037752, 0.005775], [0.001141, 0.002503, 4.113855], [0.001141, 2.055384, 6.162975], [2.054022, 0.002503, 6.162975], [2.050792, 2.052154, 4.107599], [0.001141, 0.002503, 8.212095], [0.001141, 2.037752, 10.284926], [2.03639, 0.002503, 10.284926], [2.050792, 2.052154, 8.218351], [0.001141, 4.110583, 0.005775], [0.001141, 6.159703, 2.058656], [2.050792, 4.104327, 2.055426], [2.054022, 6.159703, 0.005775], [0.001141, 4.100846, 4.104118], [0.001141, 6.159703, 6.162975], [2.05182, 4.106274, 6.162975], [2.05182, 6.159703, 4.109546], [0.001141, 4.100846, 8.221833], [0.001141, 6.159703, 10.267294], [2.050792, 4.104327, 10.270524], [2.05182, 6.159703, 8.216404], [0.001141, 8.208824, 0.005775], [0.001141, 10.281654, 2.041024], [2.050792, 8.21508, 2.055426], [2.03639, 10.281654, 0.005775], [0.001141, 8.218561, 4.104118], [0.001141, 10.264023, 6.162975], [2.05182, 8.213132, 6.162975], [2.050792, 10.267253, 4.107599], [0.001141, 8.218561, 8.221833], [0.001141, 10.281654, 10.284926], [2.050792, 8.21508, 10.270524], [2.050792, 10.267253, 8.218351], [4.109221, 0.002503, 0.005775], [4.102965, 2.052154, 2.055426], [6.158341, 0.002503, 2.058656], [6.158341, 2.055384, 0.005775], [4.099484, 0.002503, 4.104118], [4.104912, 2.053182, 6.162975], [6.158341, 0.002503, 6.162975], [6.158341, 2.053182, 4.109546], [4.099484, 0.002503, 8.221833], [4.102965, 2.052154, 10.270524], [6.158341, 0.002503, 10.267294], [6.158341, 2.053182, 8.216404], [4.099484, 4.100846, 0.005775], [4.104912, 6.159703, 2.056454], [6.158341, 4.106274, 2.056454], [6.158341, 6.159703, 0.005775], [4.104436, 4.105798, 4.109069], [4.10498, 6.159703, 6.162975], [6.158341, 4.106342, 6.162975], [6.158341, 6.159703, 4.109614], [4.104436, 4.105798, 8.216881], [4.104912, 6.159703, 10.269496], [6.158341, 4.106274, 10.269496], [6.158341, 6.159703, 8.216336], [4.099484, 8.218561, 0.005775], [4.102965, 10.267253, 2.055426], [6.158341, 8.213132, 2.056454], [6.158341, 10.264023, 0.005775], [4.104436, 8.213609, 4.109069], [4.104912, 10.266225, 6.162975], [6.158341, 8.213064, 6.162975], [6.158341, 10.266225, 4.109546], [4.104436, 8.213609, 8.216881], [4.102965, 10.267253, 10.270524], [6.158341, 8.213132, 10.269496], [6.158341, 10.266225, 8.216404], [8.207462, 0.002503, 0.005775], [8.213718, 2.052154, 2.055426], [10.280292, 0.002503, 2.041024], [10.280292, 2.037752, 0.005775], [8.217199, 0.002503, 4.104118], [8.21177, 2.053182, 6.162975], [10.262661, 0.002503, 6.162975], [10.265891, 2.052154, 4.107599], [8.217199, 0.002503, 8.221833], [8.213718, 2.052154, 10.270524], [10.280292, 0.002503, 10.284926], [10.265891, 2.052154, 8.218351], [8.217199, 4.100846, 0.005775], [8.21177, 6.159703, 2.056454], [10.265891, 4.104327, 2.055426], [10.262661, 6.159703, 0.005775], [8.212247, 4.105798, 4.109069], [8.211702, 6.159703, 6.162975], [10.264863, 4.106274, 6.162975], [10.264863, 6.159703, 4.109546], [8.212247, 4.105798, 8.216881], [8.21177, 6.159703, 10.269496], [10.265891, 4.104327, 10.270524], [10.264863, 6.159703, 8.216404], [8.217199, 8.218561, 0.005775], [8.213718, 10.267253, 2.055426], [10.265891, 8.21508, 2.055426], [10.280292, 10.281654, 0.005775], [8.212247, 8.213609, 4.109069], [8.21177, 10.266225, 6.162975], [10.264863, 8.213132, 6.162975], [10.265891, 10.267253, 4.107599], [8.212247, 8.213609, 8.216881], [8.213718, 10.267253, 10.270524], [10.265891, 8.21508, 10.270524], [10.265891, 10.267253, 8.218351]]}}, {"cell": "clean Σ5(210) tilt boundary", "dft_version": "0.2.0", "k_mesh": [4, 4, 2], "energy_eV": -669141.2362920506, "stress_GPa": [[1.3057, 0.0132, -0.051], [0.0132, 1.2014, -0.0034], [-0.051, -0.0034, -0.1308]], "total_site_moment_bohr_magnetons": 0.0, "start_made_by": "relaxation in the learned potential PET-OMat", "start_angstrom": {"symbols": ["Ag", "Ag", "Ag", "Ag", "Ag", "Ag", "Ag", "Ag", "Ag", "Ag", "Ag", "Ag", "Ag", "Ag", "Ag", "Ag", "Ag", "Ag", "Ag", "Ag", "Ag", "Ag", "Ag", "Ag", "Ag", "Ag", "Ag", "Ag", "Ag", "Ag", "Ag", "Ag", "Ag", "Ag", "Ag", "Ag", "Ag", "Ag", "Ag", "Ag", "Ag", "Ag", "Ag", "Ag", "Ag", "Ag", "Ag", "Ag", "Ag", "Ag", "Ag", "Ag", "Ag", "Ag", "Ag", "Ag", "Ag", "Ag", "Ag", "Ag", "Ag", "Ag", "Ag", "Ag", "Ag", "Ag", "Ag", "Ag", "Ag", "Ag", "Ag", "Ag", "Ag", "Ag", "Ag", "Ag", "Ag", "Ag", "Ag", "Ag", "Ag", "Ag", "Ag", "Ag", "Ag", "Ag", "Ag", "Ag"], "cell": [[8.2096, 0.0, 0.0], [0.0, 9.178612, 0.0], [-2.086607, -0.99435, 21.018016]], "positions": [[4.089024, 8.256293, 16.627989], [6.142003, 0.903099, 17.234686], [4.088238, 2.681106, 18.264628], [4.086568, -0.025591, 19.234458], [6.138613, 1.785437, 20.091038], [6.138216, -0.969937, 21.029287], [2.067226, 1.858345, 0.949521], [4.119271, 3.669373, 1.806101], [4.117601, 0.962676, 2.775931], [2.063837, 2.740683, 3.805873], [2.064415, -0.023205, 4.41257], [4.09485, 1.889257, 15.314004], [6.152598, 3.696164, 14.006377], [2.047159, 0.931087, 13.394127], [4.10083, 2.707846, 12.372194], [4.102263, 0.012988, 11.399989], [2.05052, 1.821891, 10.520279], [4.103576, 3.630794, 9.64057], [4.10501, 0.935936, 8.668365], [6.158681, 2.712695, 7.646432], [2.053241, -0.052382, 7.034182], [4.11099, 1.754525, 5.726555], [6.141424, 3.666987, 16.627989], [-0.015197, 5.492405, 17.234686], [6.140638, 7.270412, 18.264628], [6.138968, 4.563715, 19.234458], [-0.018587, 6.374743, 20.091038], [-0.018984, 3.619369, 21.029287], [4.119626, 6.447651, 0.949521], [6.171671, 8.258678, 1.806101], [6.170001, 5.551982, 2.775931], [4.116237, 7.329989, 3.805873], [4.116815, 4.566101, 4.41257], [6.14725, 6.478562, 15.314004], [-0.004602, 8.28547, 14.006377], [4.099559, 5.520393, 13.394127], [6.15323, 7.297152, 12.372194], [6.154663, 4.602294, 11.399989], [4.10292, 6.411197, 10.520279], [6.155976, 8.2201, 9.64057], [6.15741, 5.525242, 8.668365], [0.001481, 7.302001, 7.646432], [4.105641, 4.536924, 7.034182], [6.16339, 6.343831, 5.726555], [-0.015776, 8.256293, 16.627989], [2.037203, 0.903099, 17.234686], [-0.016562, 2.681106, 18.264628], [-0.018232, -0.025591, 19.234458], [2.033813, 1.785437, 20.091038], [2.033416, -0.969937, 21.029287], [6.172026, 1.858345, 0.949521], [0.014471, 3.669373, 1.806101], [0.012801, 0.962676, 2.775931], [6.168637, 2.740683, 3.805873], [6.169215, -0.023205, 4.41257], [-0.00995, 1.889257, 15.314004], [2.047798, 3.696164, 14.006377], [6.151959, 0.931087, 13.394127], [-0.00397, 2.707846, 12.372194], [-0.002537, 0.012988, 11.399989], [6.15532, 1.821891, 10.520279], [-0.001224, 3.630794, 9.64057], [0.00021, 0.935936, 8.668365], [2.053881, 2.712695, 7.646432], [6.158041, -0.052382, 7.034182], [0.00619, 1.754525, 5.726555], [2.036624, 3.666987, 16.627989], [4.089603, 5.492405, 17.234686], [2.035838, 7.270412, 18.264628], [2.034168, 4.563715, 19.234458], [4.086213, 6.374743, 20.091038], [4.085816, 3.619369, 21.029287], [0.014826, 6.447651, 0.949521], [2.066871, 8.258678, 1.806101], [2.065201, 5.551982, 2.775931], [0.011437, 7.329989, 3.805873], [0.012015, 4.566101, 4.41257], [2.04245, 6.478562, 15.314004], [4.100198, 8.28547, 14.006377], [-0.005241, 5.520393, 13.394127], [2.04843, 7.297152, 12.372194], [2.049863, 4.602294, 11.399989], [-0.00188, 6.411197, 10.520279], [2.051176, 8.2201, 9.64057], [2.05261, 5.525242, 8.668365], [4.106281, 7.302001, 7.646432], [0.000841, 4.536924, 7.034182], [2.05859, 6.343831, 5.726555]]}, "relaxed_by_dft_angstrom": {"symbols": ["Ag", "Ag", "Ag", "Ag", "Ag", "Ag", "Ag", "Ag", "Ag", "Ag", "Ag", "Ag", "Ag", "Ag", "Ag", "Ag", "Ag", "Ag", "Ag", "Ag", "Ag", "Ag", "Ag", "Ag", "Ag", "Ag", "Ag", "Ag", "Ag", "Ag", "Ag", "Ag", "Ag", "Ag", "Ag", "Ag", "Ag", "Ag", "Ag", "Ag", "Ag", "Ag", "Ag", "Ag", "Ag", "Ag", "Ag", "Ag", "Ag", "Ag", "Ag", "Ag", "Ag", "Ag", "Ag", "Ag", "Ag", "Ag", "Ag", "Ag", "Ag", "Ag", "Ag", "Ag", "Ag", "Ag", "Ag", "Ag", "Ag", "Ag", "Ag", "Ag", "Ag", "Ag", "Ag", "Ag", "Ag", "Ag", "Ag", "Ag", "Ag", "Ag", "Ag", "Ag", "Ag", "Ag", "Ag", "Ag"], "cell": [[8.2096, 0.0, 0.0], [0.0, 9.178612, 0.0], [-2.086607, -0.99435, 21.018016]], "positions": [[4.089024, 8.256293, 16.627989], [6.142003, 0.903099, 17.234686], [4.088238, 2.681106, 18.264628], [4.086568, -0.025591, 19.234458], [6.138613, 1.785437, 20.091038], [6.138216, -0.969937, 21.029287], [2.067226, 1.858345, 0.949521], [4.119271, 3.669373, 1.806101], [4.117601, 0.962676, 2.775931], [2.063837, 2.740683, 3.805873], [2.064415, -0.023205, 4.41257], [4.09485, 1.889257, 15.314004], [6.152598, 3.696164, 14.006377], [2.047159, 0.931087, 13.394127], [4.10083, 2.707846, 12.372194], [4.102263, 0.012988, 11.399989], [2.05052, 1.821891, 10.520279], [4.103576, 3.630794, 9.64057], [4.10501, 0.935936, 8.668365], [6.158681, 2.712695, 7.646432], [2.053241, -0.052382, 7.034182], [4.11099, 1.754525, 5.726555], [6.141424, 3.666987, 16.627989], [-0.015197, 5.492405, 17.234686], [6.140638, 7.270412, 18.264628], [6.138968, 4.563715, 19.234458], [-0.018587, 6.374743, 20.091038], [-0.018984, 3.619369, 21.029287], [4.119626, 6.447651, 0.949521], [6.171671, 8.258679, 1.806101], [6.170001, 5.551982, 2.775931], [4.116237, 7.329989, 3.805873], [4.116815, 4.566101, 4.41257], [6.14725, 6.478563, 15.314004], [-0.004602, 8.28547, 14.006377], [4.099559, 5.520393, 13.394127], [6.15323, 7.297152, 12.372194], [6.154663, 4.602294, 11.399989], [4.10292, 6.411197, 10.520279], [6.155976, 8.2201, 9.64057], [6.15741, 5.525242, 8.668365], [0.001481, 7.302001, 7.646432], [4.105641, 4.536924, 7.034182], [6.16339, 6.343831, 5.726555], [-0.015776, 8.256293, 16.627989], [2.037203, 0.903099, 17.234686], [-0.016562, 2.681106, 18.264628], [-0.018232, -0.025591, 19.234458], [2.033813, 1.785437, 20.091038], [2.033416, -0.969937, 21.029287], [6.172026, 1.858345, 0.949521], [0.014471, 3.669373, 1.806101], [0.012801, 0.962676, 2.775931], [6.168637, 2.740683, 3.805873], [6.169215, -0.023205, 4.41257], [-0.00995, 1.889257, 15.314004], [2.047798, 3.696164, 14.006377], [6.151959, 0.931087, 13.394127], [-0.00397, 2.707846, 12.372194], [-0.002537, 0.012988, 11.399989], [6.15532, 1.821891, 10.520279], [-0.001224, 3.630794, 9.64057], [0.00021, 0.935936, 8.668365], [2.053881, 2.712695, 7.646432], [6.158041, -0.052382, 7.034182], [0.00619, 1.754525, 5.726555], [2.036624, 3.666987, 16.627989], [4.089603, 5.492405, 17.234686], [2.035838, 7.270412, 18.264628], [2.034168, 4.563715, 19.234458], [4.086213, 6.374743, 20.091038], [4.085816, 3.619369, 21.029287], [0.014826, 6.447651, 0.949521], [2.066871, 8.258679, 1.806101], [2.065201, 5.551982, 2.775931], [0.011437, 7.329989, 3.805873], [0.012015, 4.566101, 4.41257], [2.04245, 6.478563, 15.314004], [4.100198, 8.28547, 14.006377], [-0.005241, 5.520393, 13.394127], [2.04843, 7.297152, 12.372194], [2.049863, 4.602294, 11.399989], [-0.00188, 6.411197, 10.520279], [2.051176, 8.2201, 9.64057], [2.05261, 5.525242, 8.668365], [4.106281, 7.302001, 7.646432], [0.000841, 4.536924, 7.034182], [2.05859, 6.343831, 5.726555]]}}, {"cell": "Σ5(210) tilt boundary with one Ru", "site": "in place of one Ag, 0.0 Å from site 6, 12 neighbours at 2.75–2.95 Å and the next at 4.07, +1.5 µB", "energy_from_the_grain_eV": -0.045, "dft_version": "0.2.0", "k_mesh": [4, 4, 2], "energy_eV": -667426.13047395, "stress_GPa": [[1.4679, 0.0116, -0.0451], [0.0116, 1.4309, 0.005], [-0.0451, 0.005, 0.1103]], "total_site_moment_bohr_magnetons": 1.52, "start_made_by": "relaxation in the learned potential PET-OMat", "start_angstrom": {"symbols": ["Ag", "Ag", "Ag", "Ag", "Ag", "Ag", "Ag", "Ag", "Ag", "Ag", "Ag", "Ag", "Ag", "Ag", "Ag", "Ag", "Ag", "Ag", "Ag", "Ag", "Ag", "Ag", "Ag", "Ag", "Ag", "Ag", "Ag", "Ag", "Ag", "Ag", "Ag", "Ag", "Ag", "Ag", "Ag", "Ag", "Ag", "Ag", "Ag", "Ag", "Ag", "Ag", "Ag", "Ag", "Ag", "Ag", "Ag", "Ag", "Ag", "Ag", "Ag", "Ag", "Ag", "Ag", "Ag", "Ag", "Ag", "Ag", "Ag", "Ag", "Ag", "Ag", "Ag", "Ag", "Ag", "Ag", "Ag", "Ag", "Ag", "Ag", "Ag", "Ag", "Ag", "Ru", "Ag", "Ag", "Ag", "Ag", "Ag", "Ag", "Ag", "Ag", "Ag", "Ag", "Ag", "Ag", "Ag", "Ag"], "cell": [[8.2096, 0.0, 0.0], [0.0, 9.178612, 0.0], [-2.086607, -0.99435, 21.018016]], "positions": [[4.085873, 8.24, 16.646212], [6.140914, 0.883289, 17.251577], [4.086829, 2.657648, 18.28029], [4.085767, -0.057765, 19.264947], [6.135383, 1.762079, 20.105683], [6.162059, -1.001327, 21.061562], [2.066406, 1.813561, 0.967254], [4.112417, 3.657511, 1.814257], [4.094578, 0.927448, 2.768055], [2.064068, 2.752363, 3.80213], [2.065197, -0.029181, 4.404184], [4.094972, 1.884349, 15.330234], [6.15373, 3.711354, 14.0193], [2.048109, 0.949266, 13.397926], [4.101881, 2.726927, 12.380117], [4.102548, 0.031014, 11.406882], [2.052518, 1.842564, 10.521071], [4.103634, 3.652626, 9.641161], [4.10666, 0.957743, 8.67074], [6.158637, 2.736789, 7.652509], [2.053959, -0.016765, 7.03388], [4.113997, 1.772956, 5.719657], [6.140313, 3.652616, 16.642755], [-0.01692, 5.47529, 17.277672], [6.139823, 7.253853, 18.282268], [6.13765, 4.539457, 19.254474], [-0.019219, 6.35811, 20.128574], [-0.019804, 3.581176, 21.041295], [4.089792, 6.455842, 0.964234], [6.171244, 8.247709, 1.801501], [6.170014, 5.552776, 2.774903], [4.087005, 7.34273, 3.749442], [4.120922, 4.57497, 4.412019], [6.150308, 6.474857, 15.329192], [-0.003654, 8.302061, 14.013686], [4.102311, 5.539079, 13.403222], [6.152965, 7.317045, 12.37754], [6.155143, 4.620266, 11.408274], [4.104085, 6.430763, 10.523441], [6.156471, 8.242252, 9.63985], [6.157702, 5.549192, 8.670406], [0.002298, 7.327736, 7.645056], [4.109223, 4.565922, 7.033005], [6.164117, 6.385104, 5.691454], [-0.017038, 8.235405, 16.637298], [2.03393, 0.884052, 17.250944], [-0.018214, 2.660412, 18.279814], [-0.019116, -0.046776, 19.243154], [2.035552, 1.761635, 20.104469], [2.007962, -1.000572, 21.062327], [6.170826, 1.841334, 0.960156], [0.019634, 3.657675, 1.814436], [0.03619, 0.927665, 2.767251], [6.168732, 2.725218, 3.776617], [6.170145, -0.030911, 4.405613], [-0.010962, 1.888714, 15.324843], [2.050156, 3.71388, 14.018647], [6.153449, 0.948661, 13.395676], [-0.001473, 2.727473, 12.378404], [-0.000793, 0.032096, 11.403573], [6.155637, 1.842296, 10.525231], [0.000822, 3.652716, 9.641671], [-0.000775, 0.95843, 8.669331], [2.053403, 2.738827, 7.63849], [6.157123, -0.026578, 7.029806], [0.004547, 1.773284, 5.719215], [2.033441, 3.652465, 16.642231], [4.087053, 5.476223, 17.253939], [2.033807, 7.254004, 18.283449], [2.033496, 4.53896, 19.253306], [4.08537, 6.351986, 20.104665], [4.084402, 3.613423, 21.053551], [0.043148, 6.455532, 0.964201], [2.066679, 8.255894, 1.811442], [2.065773, 5.573986, 2.769865], [0.042018, 7.34247, 3.749202], [0.009058, 4.574641, 4.411399], [2.038483, 6.472711, 15.329134], [4.102389, 8.303639, 14.02135], [-0.005224, 5.538344, 13.397069], [2.051966, 7.314713, 12.380784], [2.051842, 4.62117, 11.40621], [-0.000866, 6.431619, 10.524958], [2.05228, 8.241009, 9.643475], [2.052662, 5.54633, 8.667774], [4.10518, 7.326662, 7.645318], [-0.004684, 4.566286, 7.032672], [2.058294, 6.361034, 5.732984]]}, "relaxed_by_dft_angstrom": {"symbols": ["Ag", "Ag", "Ag", "Ag", "Ag", "Ag", "Ag", "Ag", "Ag", "Ag", "Ag", "Ag", "Ag", "Ag", "Ag", "Ag", "Ag", "Ag", "Ag", "Ag", "Ag", "Ag", "Ag", "Ag", "Ag", "Ag", "Ag", "Ag", "Ag", "Ag", "Ag", "Ag", "Ag", "Ag", "Ag", "Ag", "Ag", "Ag", "Ag", "Ag", "Ag", "Ag", "Ag", "Ag", "Ag", "Ag", "Ag", "Ag", "Ag", "Ag", "Ag", "Ag", "Ag", "Ag", "Ag", "Ag", "Ag", "Ag", "Ag", "Ag", "Ag", "Ag", "Ag", "Ag", "Ag", "Ag", "Ag", "Ag", "Ag", "Ag", "Ag", "Ag", "Ag", "Ru", "Ag", "Ag", "Ag", "Ag", "Ag", "Ag", "Ag", "Ag", "Ag", "Ag", "Ag", "Ag", "Ag", "Ag"], "cell": [[8.2096, 0.0, 0.0], [0.0, 9.178612, 0.0], [-2.086607, -0.99435, 21.018016]], "positions": [[4.087837, 8.227064, 16.639644], [6.140977, 0.874179, 17.230784], [4.086146, 2.650895, 18.272096], [4.085905, -0.057763, 19.255245], [6.136111, 1.760759, 20.097224], [6.160272, -0.995695, 21.052958], [2.066623, 1.824366, 0.963393], [4.116938, 3.658192, 1.811911], [4.099698, 0.939852, 2.777959], [2.065252, 2.75804, 3.811528], [2.064708, -0.01399, 4.425486], [4.094658, 1.874227, 15.324669], [6.155982, 3.705395, 14.022485], [2.048828, 0.944447, 13.405405], [4.101746, 2.726681, 12.380797], [4.102465, 0.030891, 11.407752], [2.051715, 1.841885, 10.521893], [4.102048, 3.652264, 9.644582], [4.106744, 0.960164, 8.673195], [6.157752, 2.74498, 7.647104], [2.052917, -0.015134, 7.043147], [4.115289, 1.790486, 5.727479], [6.138968, 3.642335, 16.638294], [-0.017279, 5.464959, 17.251914], [6.141064, 7.250092, 18.276708], [6.140025, 4.539436, 19.250434], [-0.01904, 6.359909, 20.119747], [-0.020401, 3.586892, 21.034502], [4.09392, 6.449557, 0.963842], [6.170813, 8.2505, 1.802137], [6.17029, 5.56043, 2.779501], [4.088575, 7.347666, 3.774047], [4.119364, 4.582659, 4.41581], [6.147922, 6.458324, 15.326378], [-0.00263, 8.298504, 14.01409], [4.101978, 5.531552, 13.412333], [6.1528, 7.313605, 12.381382], [6.154904, 4.619368, 11.407502], [4.104656, 6.430501, 10.527123], [6.156417, 8.242451, 9.644252], [6.157525, 5.547853, 8.673568], [-0.000207, 7.333639, 7.642357], [4.109447, 4.571057, 7.032625], [6.164444, 6.389803, 5.70727], [-0.017975, 8.226055, 16.629444], [2.034768, 0.87344, 17.226668], [-0.016906, 2.654936, 18.268437], [-0.01827, -0.045436, 19.235234], [2.034748, 1.760258, 20.094899], [2.009855, -0.995488, 21.053452], [6.170825, 1.839215, 0.9597], [0.015126, 3.658214, 1.813933], [0.031468, 0.939975, 2.776932], [6.16932, 2.740049, 3.797283], [6.170578, -0.027224, 4.410238], [-0.011241, 1.876175, 15.320181], [2.047847, 3.708003, 14.018658], [6.153429, 0.94311, 13.40309], [-0.002382, 2.726791, 12.376029], [-0.001812, 0.031205, 11.402775], [6.155897, 1.842007, 10.52475], [0.002087, 3.652865, 9.643447], [-0.001679, 0.960938, 8.671776], [2.053865, 2.746829, 7.631056], [6.157545, -0.017369, 7.029988], [0.002867, 1.790306, 5.727593], [2.035165, 3.642764, 16.635011], [4.088162, 5.464114, 17.244405], [2.032614, 7.250676, 18.275741], [2.031921, 4.538996, 19.248969], [4.085083, 6.352535, 20.102195], [4.08492, 3.608977, 21.045359], [0.038269, 6.449519, 0.963429], [2.065858, 8.259948, 1.828115], [2.065177, 5.563247, 2.771825], [0.040934, 7.347536, 3.772787], [0.011052, 4.582779, 4.416907], [2.040737, 6.457962, 15.325451], [4.101604, 8.298753, 14.022837], [-0.005029, 5.53238, 13.409114], [2.051485, 7.312338, 12.382796], [2.050692, 4.623117, 11.40415], [-0.00233, 6.43162, 10.526494], [2.05274, 8.240016, 9.650378], [2.052471, 5.550016, 8.668441], [4.107318, 7.333427, 7.64191], [-0.002991, 4.57142, 7.032764], [2.058253, 6.371023, 5.732643]]}}, {"cell": "Σ5(210) tilt boundary with one Ru", "site": "in place of one Ag, 0.0 Å from site 4, 12 neighbours at 2.78–3.00 Å and the next at 3.99, +1.6 µB", "energy_from_the_grain_eV": 0.039, "dft_version": "0.2.0", "k_mesh": [4, 4, 2], "energy_eV": -667426.0465668899, "stress_GPa": [[1.4428, 0.0132, -0.0436], [0.0132, 1.3738, -0.0087], [-0.0436, -0.0087, 0.103]], "total_site_moment_bohr_magnetons": 1.66, "start_made_by": "relaxation in the learned potential PET-OMat", "start_angstrom": {"symbols": ["Ag", "Ag", "Ag", "Ag", "Ag", "Ag", "Ag", "Ag", "Ag", "Ag", "Ag", "Ag", "Ag", "Ag", "Ag", "Ag", "Ag", "Ag", "Ag", "Ag", "Ag", "Ag", "Ag", "Ag", "Ag", "Ag", "Ag", "Ag", "Ag", "Ag", "Ag", "Ag", "Ag", "Ag", "Ag", "Ag", "Ru", "Ag", "Ag", "Ag", "Ag", "Ag", "Ag", "Ag", "Ag", "Ag", "Ag", "Ag", "Ag", "Ag", "Ag", "Ag", "Ag", "Ag", "Ag", "Ag", "Ag", "Ag", "Ag", "Ag", "Ag", "Ag", "Ag", "Ag", "Ag", "Ag", "Ag", "Ag", "Ag", "Ag", "Ag", "Ag", "Ag", "Ag", "Ag", "Ag", "Ag", "Ag", "Ag", "Ag", "Ag", "Ag", "Ag", "Ag", "Ag", "Ag", "Ag", "Ag"], "cell": [[8.2096, 0.0, 0.0], [0.0, 9.178612, 0.0], [-2.086607, -0.99435, 21.018016]], "positions": [[4.079745, 8.26201, 16.622234], [6.139748, 0.90275, 17.246393], [4.083604, 2.684669, 18.263709], [4.084694, -0.022599, 19.231412], [6.137939, 1.790535, 20.095247], [6.136907, -0.966847, 21.031661], [2.066336, 1.859767, 0.952945], [4.119398, 3.670381, 1.811888], [4.117625, 0.963106, 2.784674], [2.063268, 2.739486, 3.812919], [2.064257, -0.02344, 4.426589], [4.106845, 1.891524, 15.313168], [6.153501, 3.647358, 14.003983], [2.046945, 0.918902, 13.437524], [4.091506, 2.696785, 12.378918], [4.127915, -0.001458, 11.416296], [2.051006, 1.812128, 10.545579], [4.105411, 3.640837, 9.65481], [4.104283, 0.946718, 8.686729], [6.158044, 2.723859, 7.66928], [2.052309, -0.044312, 7.051961], [4.111558, 1.757698, 5.741826], [6.139747, 3.66763, 16.627839], [-0.028031, 5.497996, 17.235738], [6.139792, 7.273229, 18.255445], [6.139119, 4.568282, 19.234291], [-0.01876, 6.380926, 20.094033], [-0.020533, 3.621782, 21.033389], [4.11914, 6.449, 0.95402], [6.170495, 8.260889, 1.814817], [6.170389, 5.551727, 2.785469], [4.117022, 7.330512, 3.812032], [4.115031, 4.56617, 4.422666], [6.148916, 6.507124, 15.244113], [-0.031575, 8.250601, 13.997847], [4.142843, 5.527654, 13.351443], [6.155539, 7.313726, 12.364244], [6.155147, 4.634956, 11.422075], [4.122802, 6.430167, 10.551706], [6.157063, 8.222776, 9.675706], [6.157146, 5.535598, 8.676706], [0.001539, 7.309774, 7.663573], [4.101953, 4.54851, 7.047536], [6.163216, 6.351494, 5.741672], [-0.009523, 8.26383, 16.623296], [2.036406, 0.912464, 17.213382], [-0.013874, 2.684007, 18.26367], [-0.017055, -0.022715, 19.233038], [2.033703, 1.787883, 20.090058], [2.03322, -0.967556, 21.031499], [6.170694, 1.859197, 0.953294], [0.012723, 3.670651, 1.815042], [0.011892, 0.963143, 2.785417], [6.168396, 2.740801, 3.818942], [6.168504, -0.021301, 4.428295], [-0.021653, 1.891299, 15.313623], [2.050765, 3.723942, 14.004726], [6.154773, 0.884581, 13.367518], [0.008333, 2.698602, 12.379318], [-0.025816, -0.000965, 11.417741], [6.156234, 1.844568, 10.535966], [-0.001438, 3.641826, 9.656378], [0.001041, 0.947858, 8.686944], [2.053942, 2.722996, 7.662665], [6.158389, -0.045595, 7.057542], [0.005899, 1.759315, 5.741947], [2.034568, 3.682138, 16.626359], [4.098975, 5.49762, 17.236978], [2.034757, 7.269804, 18.259978], [2.03318, 4.567117, 19.237326], [4.085993, 6.380116, 20.093473], [4.085726, 3.622331, 21.032807], [0.013709, 6.449938, 0.952278], [2.065949, 8.261624, 1.814338], [2.064861, 5.553428, 2.782835], [0.0101, 7.331057, 3.810626], [0.013343, 4.567122, 4.423869], [2.042429, 6.454942, 15.303957], [4.130684, 8.253746, 13.997084], [-0.045217, 5.526535, 13.352147], [2.050486, 7.297774, 12.385533], [2.051598, 4.608619, 11.399528], [-0.019408, 6.430113, 10.553386], [2.051176, 8.229686, 9.659684], [2.052333, 5.541787, 8.693283], [4.105372, 7.310755, 7.662188], [0.003175, 4.547295, 7.048249], [2.058041, 6.348537, 5.73753]]}, "relaxed_by_dft_angstrom": {"symbols": ["Ag", "Ag", "Ag", "Ag", "Ag", "Ag", "Ag", "Ag", "Ag", "Ag", "Ag", "Ag", "Ag", "Ag", "Ag", "Ag", "Ag", "Ag", "Ag", "Ag", "Ag", "Ag", "Ag", "Ag", "Ag", "Ag", "Ag", "Ag", "Ag", "Ag", "Ag", "Ag", "Ag", "Ag", "Ag", "Ag", "Ru", "Ag", "Ag", "Ag", "Ag", "Ag", "Ag", "Ag", "Ag", "Ag", "Ag", "Ag", "Ag", "Ag", "Ag", "Ag", "Ag", "Ag", "Ag", "Ag", "Ag", "Ag", "Ag", "Ag", "Ag", "Ag", "Ag", "Ag", "Ag", "Ag", "Ag", "Ag", "Ag", "Ag", "Ag", "Ag", "Ag", "Ag", "Ag", "Ag", "Ag", "Ag", "Ag", "Ag", "Ag", "Ag", "Ag", "Ag", "Ag", "Ag", "Ag", "Ag"], "cell": [[8.2096, 0.0, 0.0], [0.0, 9.178612, 0.0], [-2.086607, -0.99435, 21.018016]], "positions": [[4.083235, 8.25482, 16.625098], [6.140492, 0.896672, 17.232293], [4.08558, 2.677877, 18.260801], [4.086693, -0.026127, 19.236529], [6.138392, 1.78837, 20.090672], [6.137141, -0.967314, 21.036487], [2.066181, 1.861038, 0.95794], [4.119175, 3.671872, 1.811233], [4.118484, 0.969286, 2.78888], [2.064298, 2.749502, 3.821592], [2.064554, -0.016909, 4.424749], [4.103194, 1.881674, 15.317742], [6.154987, 3.658492, 14.00794], [2.047738, 0.915852, 13.433634], [4.096339, 2.696466, 12.377452], [4.123528, -0.000711, 11.41284], [2.051386, 1.813328, 10.540183], [4.105545, 3.640064, 9.650531], [4.104472, 0.948093, 8.681603], [6.158473, 2.730017, 7.647344], [2.052322, -0.035375, 7.044468], [4.110583, 1.769863, 5.736425], [6.139114, 3.667034, 16.625296], [-0.022871, 5.487444, 17.23548], [6.138762, 7.269219, 18.260621], [6.138227, 4.563834, 19.236504], [-0.018874, 6.377193, 20.091788], [-0.020558, 3.619712, 21.032516], [4.118917, 6.450219, 0.956043], [6.17015, 8.264621, 1.812979], [6.169585, 5.555569, 2.785704], [4.117832, 7.340891, 3.811344], [4.116876, 4.575487, 4.421881], [6.147261, 6.486419, 15.27727], [-0.016633, 8.259696, 14.011139], [4.12963, 5.518819, 13.378067], [6.154529, 7.301439, 12.38543], [6.15442, 4.625573, 11.415369], [4.116944, 6.425189, 10.547006], [6.157267, 8.218698, 9.669019], [6.157623, 5.533568, 8.673459], [0.001761, 7.31749, 7.649771], [4.102996, 4.555587, 7.038919], [6.164135, 6.369726, 5.735644], [-0.013099, 8.253818, 16.626971], [2.035726, 0.900782, 17.21603], [-0.015721, 2.678719, 18.259257], [-0.019488, -0.025351, 19.237164], [2.032845, 1.784915, 20.086606], [2.033312, -0.964973, 21.033304], [6.171185, 1.862172, 0.957407], [0.01281, 3.671404, 1.8146], [0.011346, 0.969206, 2.789736], [6.169013, 2.748968, 3.830243], [6.169177, -0.017679, 4.429257], [-0.020751, 1.881715, 15.31678], [2.049694, 3.705471, 14.008024], [6.154424, 0.890209, 13.385839], [0.003873, 2.697427, 12.3759], [-0.023418, -0.001801, 11.413759], [6.155514, 1.838853, 10.528475], [-0.001278, 3.640213, 9.649437], [0.000345, 0.94862, 8.68347], [2.053549, 2.730695, 7.647871], [6.158817, -0.039589, 7.051136], [0.007725, 1.768318, 5.735], [2.035987, 3.673001, 16.624996], [4.09462, 5.488416, 17.235769], [2.035265, 7.267269, 18.262224], [2.033428, 4.560686, 19.240312], [4.085123, 6.377106, 20.093821], [4.085905, 3.619933, 21.03328], [0.013891, 6.45018, 0.955551], [2.066532, 8.264842, 1.811351], [2.065014, 5.556693, 2.783026], [0.010525, 7.340553, 3.811854], [0.013091, 4.57643, 4.422028], [2.042188, 6.444658, 15.309101], [4.114638, 8.262136, 14.009251], [-0.030822, 5.517872, 13.377837], [2.049686, 7.295207, 12.384662], [2.050951, 4.607969, 11.39996], [-0.014403, 6.423326, 10.546821], [2.051465, 8.227653, 9.657678], [2.05259, 5.540902, 8.684975], [4.105272, 7.317496, 7.652121], [0.002757, 4.555376, 7.038951], [2.05904, 6.371197, 5.730323]]}}, {"cell": "Σ5(210) tilt boundary with one Ru", "site": "in place of one Ag, 0.1 Å from site 2, 11 neighbours at 2.79–2.95 Å and the next at 3.88, +1.7 µB", "energy_from_the_grain_eV": 0.117, "dft_version": "0.2.0", "k_mesh": [4, 4, 2], "energy_eV": -667425.9688173605, "stress_GPa": [[1.4652, 0.0117, -0.0491], [0.0117, 1.3978, -0.035], [-0.0491, -0.035, 0.0831]], "total_site_moment_bohr_magnetons": 1.74, "start_made_by": "relaxation in the learned potential PET-OMat", "start_angstrom": {"symbols": ["Ag", "Ag", "Ag", "Ag", "Ag", "Ag", "Ag", "Ag", "Ag", "Ru", "Ag", "Ag", "Ag", "Ag", "Ag", "Ag", "Ag", "Ag", "Ag", "Ag", "Ag", "Ag", "Ag", "Ag", "Ag", "Ag", "Ag", "Ag", "Ag", "Ag", "Ag", "Ag", "Ag", "Ag", "Ag", "Ag", "Ag", "Ag", "Ag", "Ag", "Ag", "Ag", "Ag", "Ag", "Ag", "Ag", "Ag", "Ag", "Ag", "Ag", "Ag", "Ag", "Ag", "Ag", "Ag", "Ag", "Ag", "Ag", "Ag", "Ag", "Ag", "Ag", "Ag", "Ag", "Ag", "Ag", "Ag", "Ag", "Ag", "Ag", "Ag", "Ag", "Ag", "Ag", "Ag", "Ag", "Ag", "Ag", "Ag", "Ag", "Ag", "Ag", "Ag", "Ag", "Ag", "Ag", "Ag", "Ag"], "cell": [[8.2096, 0.0, 0.0], [0.0, 9.178612, 0.0], [-2.086607, -0.99435, 21.018016]], "positions": [[4.089002, 8.227932, 16.637697], [6.140594, 0.875192, 17.241421], [4.087932, 2.652063, 18.279171], [4.087371, -0.061407, 19.249343], [6.13861, 1.746323, 20.101385], [6.139389, -1.014296, 21.045696], [2.06715, 1.814498, 0.984244], [4.109628, 3.626489, 1.824806], [4.124026, 0.94334, 2.793478], [2.065502, 2.70424, 3.671834], [2.064449, 0.004168, 4.408958], [4.092745, 1.894224, 15.320168], [6.154011, 3.731554, 14.020552], [2.047231, 0.971206, 13.384642], [4.102176, 2.74907, 12.376089], [4.104072, 0.056197, 11.400671], [2.049916, 1.868132, 10.513866], [4.107516, 3.677315, 9.644719], [4.105452, 0.988873, 8.661084], [6.157555, 2.757037, 7.59856], [2.052369, -0.008599, 7.034553], [4.008325, 1.821866, 5.669292], [6.143506, 3.640751, 16.642995], [-0.014961, 5.467476, 17.248103], [6.141086, 7.238105, 18.277494], [6.138056, 4.526292, 19.254265], [-0.017977, 6.333601, 20.11314], [-0.018377, 3.57614, 21.036182], [4.127265, 6.406256, 0.971343], [6.171156, 8.220014, 1.826828], [6.169602, 5.508113, 2.832724], [4.103641, 7.294416, 3.827975], [4.042555, 4.493955, 4.427894], [6.147663, 6.484446, 15.322185], [-0.001421, 8.324332, 14.014085], [4.099031, 5.559025, 13.397666], [6.153317, 7.339381, 12.376179], [6.155042, 4.64337, 11.41208], [4.103885, 6.45533, 10.522039], [6.155306, 8.265583, 9.635553], [6.157359, 5.56737, 8.674183], [-0.008612, 7.355389, 7.638273], [4.10896, 4.593624, 7.042459], [6.162498, 6.325289, 5.716865], [-0.016692, 8.231501, 16.639942], [2.038181, 0.874795, 17.242015], [-0.015994, 2.646475, 18.279602], [-0.01712, -0.061852, 19.259068], [2.035606, 1.746811, 20.102631], [2.032878, -1.014338, 21.045163], [6.171795, 1.818111, 0.963954], [0.022792, 3.626193, 1.823542], [0.008582, 0.943258, 2.791885], [6.169884, 2.724173, 3.836706], [6.171219, -0.050328, 4.418229], [-0.00982, 1.891945, 15.324474], [2.046138, 3.732541, 14.016017], [6.151758, 0.969056, 13.391693], [-0.004762, 2.747445, 12.376228], [-0.005412, 0.055674, 11.400317], [6.155183, 1.866964, 10.512721], [-0.006588, 3.676112, 9.643201], [-0.002542, 0.987202, 8.660094], [2.052827, 2.772046, 7.648661], [6.154592, 0.016888, 7.030418], [0.10999, 1.821464, 5.667534], [2.034518, 3.6407, 16.639395], [4.089868, 5.462693, 17.246763], [2.035727, 7.237999, 18.27662], [2.036918, 4.526405, 19.25348], [4.086784, 6.335708, 20.107169], [4.085759, 3.576573, 21.064069], [0.006651, 6.40608, 0.971739], [2.066628, 8.206495, 1.829832], [2.066309, 5.498968, 2.773398], [0.024461, 7.293249, 3.827446], [0.088553, 4.493774, 4.427962], [2.041955, 6.484814, 15.321274], [4.097972, 8.324188, 14.013398], [-0.004976, 5.560534, 13.395169], [2.04904, 7.338788, 12.370653], [2.048839, 4.643395, 11.40699], [-0.004176, 6.455361, 10.520908], [2.050738, 8.269686, 9.639171], [2.051642, 5.575298, 8.675908], [4.113407, 7.354447, 7.640592], [-0.003383, 4.593908, 7.042174], [2.058879, 6.376399, 5.738916]]}, "relaxed_by_dft_angstrom": {"symbols": ["Ag", "Ag", "Ag", "Ag", "Ag", "Ag", "Ag", "Ag", "Ag", "Ru", "Ag", "Ag", "Ag", "Ag", "Ag", "Ag", "Ag", "Ag", "Ag", "Ag", "Ag", "Ag", "Ag", "Ag", "Ag", "Ag", "Ag", "Ag", "Ag", "Ag", "Ag", "Ag", "Ag", "Ag", "Ag", "Ag", "Ag", "Ag", "Ag", "Ag", "Ag", "Ag", "Ag", "Ag", "Ag", "Ag", "Ag", "Ag", "Ag", "Ag", "Ag", "Ag", "Ag", "Ag", "Ag", "Ag", "Ag", "Ag", "Ag", "Ag", "Ag", "Ag", "Ag", "Ag", "Ag", "Ag", "Ag", "Ag", "Ag", "Ag", "Ag", "Ag", "Ag", "Ag", "Ag", "Ag", "Ag", "Ag", "Ag", "Ag", "Ag", "Ag", "Ag", "Ag", "Ag", "Ag", "Ag", "Ag"], "cell": [[8.2096, 0.0, 0.0], [0.0, 9.178612, 0.0], [-2.086607, -0.99435, 21.018016]], "positions": [[4.088829, 8.215433, 16.633991], [6.142265, 0.861171, 17.224536], [4.087538, 2.640868, 18.271442], [4.087384, -0.064657, 19.24606], [6.137724, 1.749762, 20.094566], [6.141049, -1.009574, 21.041053], [2.067379, 1.827649, 0.976734], [4.105244, 3.632059, 1.820622], [4.114518, 0.938306, 2.789972], [2.06519, 2.712233, 3.738518], [2.06493, -0.015242, 4.419333], [4.093673, 1.876896, 15.319038], [6.153793, 3.727263, 14.022585], [2.046473, 0.964998, 13.395262], [4.10067, 2.747593, 12.380765], [4.10206, 0.057212, 11.401534], [2.050347, 1.869542, 10.51593], [4.103399, 3.677538, 9.644709], [4.102509, 0.991806, 8.665324], [6.157395, 2.767053, 7.614728], [2.050593, -0.004782, 7.035697], [4.055027, 1.811452, 5.689422], [6.140145, 3.628979, 16.638047], [-0.015419, 5.451388, 17.233433], [6.141018, 7.233245, 18.271733], [6.13642, 4.527304, 19.248097], [-0.017684, 6.338463, 20.100121], [-0.01854, 3.586879, 21.033767], [4.123022, 6.408006, 0.966953], [6.171327, 8.222352, 1.82139], [6.170873, 5.516712, 2.816437], [4.110004, 7.302886, 3.829661], [4.0826, 4.517085, 4.430261], [6.144412, 6.463636, 15.322608], [-0.002222, 8.317124, 14.017044], [4.100235, 5.553702, 13.403553], [6.153318, 7.338763, 12.378256], [6.154298, 4.642861, 11.411045], [4.103095, 6.455565, 10.525626], [6.15565, 8.269475, 9.643815], [6.155793, 5.570067, 8.680609], [-0.009852, 7.362352, 7.641963], [4.110091, 4.602747, 7.040565], [6.163618, 6.364841, 5.724536], [-0.016645, 8.214464, 16.634737], [2.035711, 0.860432, 17.22546], [-0.016297, 2.643775, 18.272561], [-0.01782, -0.059818, 19.249651], [2.035255, 1.749435, 20.094661], [2.031449, -1.009356, 21.042282], [6.172153, 1.82057, 0.964361], [0.028356, 3.631883, 1.820868], [0.017225, 0.93797, 2.78818], [6.16976, 2.724877, 3.820983], [6.171391, -0.038934, 4.421581], [-0.010715, 1.878512, 15.322349], [2.048595, 3.728327, 14.019061], [6.153794, 0.963419, 13.401466], [-0.003115, 2.747951, 12.379959], [-0.004008, 0.056601, 11.40146], [6.154377, 1.87144, 10.521573], [-0.001605, 3.677345, 9.645353], [3.8e-05, 0.99258, 8.666546], [2.052081, 2.774881, 7.618988], [6.157012, 0.023759, 7.032204], [0.064447, 1.812528, 5.686478], [2.036757, 3.628177, 16.634511], [4.087955, 5.451606, 17.238498], [2.03503, 7.233966, 18.272162], [2.037355, 4.526295, 19.245463], [4.086483, 6.336719, 20.101289], [4.085976, 3.578129, 21.053719], [0.011682, 6.408354, 0.969389], [2.066738, 8.216077, 1.82256], [2.066265, 5.509444, 2.79099], [0.019812, 7.302002, 3.83265], [0.049824, 4.516854, 4.430485], [2.043909, 6.465417, 15.321744], [4.098831, 8.319359, 14.016519], [-0.004529, 5.55399, 13.402748], [2.048829, 7.33746, 12.374133], [2.048752, 4.642441, 11.405054], [-0.003076, 6.455436, 10.524759], [2.050502, 8.268229, 9.644168], [2.051574, 5.576019, 8.67386], [4.114451, 7.362898, 7.642066], [-0.006668, 4.602844, 7.040631], [2.060126, 6.377906, 5.74036]]}}, {"cell": "Σ5(210) tilt boundary with one Ru", "site": "interstitial, 11 neighbours at 2.60–3.26 Å and the next at 4.14, +1.1 µB", "energy_from_the_grain_eV": 0.326, "dft_version": "0.2.0", "k_mesh": [4, 4, 2], "energy_eV": -675029.6692861279, "stress_GPa": [[0.4038, 0.0116, -0.0347], [0.0116, 0.2509, 0.0196], [-0.0347, 0.0196, -0.9601]], "total_site_moment_bohr_magnetons": 1.2, "start_made_by": "relaxation in the learned potential PET-OMat", "start_angstrom": {"symbols": ["Ag", "Ag", "Ag", "Ag", "Ag", "Ag", "Ag", "Ag", "Ag", "Ag", "Ag", "Ag", "Ag", "Ag", "Ag", "Ag", "Ag", "Ag", "Ag", "Ag", "Ag", "Ag", "Ag", "Ag", "Ag", "Ag", "Ag", "Ag", "Ag", "Ag", "Ag", "Ag", "Ag", "Ag", "Ag", "Ag", "Ag", "Ag", "Ag", "Ag", "Ag", "Ag", "Ag", "Ag", "Ag", "Ag", "Ag", "Ag", "Ag", "Ag", "Ag", "Ag", "Ag", "Ag", "Ag", "Ag", "Ag", "Ag", "Ag", "Ag", "Ag", "Ag", "Ag", "Ag", "Ag", "Ag", "Ag", "Ag", "Ag", "Ag", "Ag", "Ag", "Ag", "Ag", "Ag", "Ag", "Ag", "Ag", "Ag", "Ag", "Ag", "Ag", "Ag", "Ag", "Ag", "Ag", "Ag", "Ag", "Ru"], "cell": [[8.2096, 0.0, 0.0], [0.0, 9.178612, 0.0], [-2.086607, -0.99435, 21.018016]], "positions": [[4.252665, 8.211773, 16.659744], [6.144203, 0.945347, 17.337517], [4.109511, 2.716557, 18.342632], [4.112721, -0.029997, 19.287936], [6.142699, 1.798655, 20.154813], [6.143678, -0.961856, 21.07744], [2.070282, 1.881066, 0.990576], [4.121994, 3.702676, 1.86468], [4.117255, 0.989289, 2.784118], [2.069994, 2.774995, 3.842247], [2.070056, 0.006815, 4.421251], [4.031977, 1.767368, 15.318593], [6.155748, 3.674285, 14.019074], [2.050081, 0.980854, 13.044855], [4.123066, 2.742568, 12.312321], [4.131736, 0.007618, 11.350367], [2.051341, 1.865663, 10.39358], [4.107635, 3.651573, 9.614258], [4.111294, 0.949761, 8.631458], [6.159674, 2.726822, 7.615727], [2.052841, -0.047851, 7.039303], [4.11788, 1.766477, 5.717463], [6.142806, 3.639782, 16.63399], [-0.016523, 5.455903, 17.283039], [6.145549, 7.229282, 18.37466], [6.143775, 4.557687, 19.269443], [0.02105, 6.378875, 20.112394], [-0.016269, 3.651832, 21.080415], [4.122572, 6.464314, 0.978545], [6.166533, 8.280455, 1.809648], [6.175405, 5.591327, 2.805772], [4.119251, 7.36616, 3.825679], [4.119923, 4.611058, 4.436695], [6.148612, 6.347452, 15.325276], [-0.18954, 8.23932, 13.976119], [4.100356, 5.482785, 13.366436], [6.151426, 7.242618, 12.261173], [6.156154, 4.586764, 11.384045], [4.067875, 6.408895, 10.511187], [6.155945, 8.216655, 9.595457], [6.159223, 5.537167, 8.672422], [0.00362, 7.316671, 7.650827], [4.115006, 4.559842, 7.038995], [6.167962, 6.372235, 5.736405], [-0.170952, 8.215043, 16.657115], [2.039742, 0.951376, 17.568049], [-0.031585, 2.717223, 18.340953], [-0.035472, -0.029178, 19.286049], [2.038261, 1.832301, 20.209899], [2.036461, -0.954783, 21.027332], [6.176319, 1.879614, 0.992902], [0.018301, 3.69786, 1.836587], [0.021513, 0.994051, 2.795411], [6.169926, 2.777969, 3.833855], [6.171751, 0.010109, 4.398046], [0.054925, 1.767864, 15.315511], [2.048446, 3.609914, 14.003087], [6.153478, 0.985179, 13.299387], [-0.022161, 2.742614, 12.30951], [-0.030865, 0.007107, 11.350709], [6.156591, 1.831958, 10.460438], [-0.00379, 3.652864, 9.608296], [-0.005839, 0.948404, 8.632626], [2.053087, 2.734812, 7.581462], [6.157266, -0.04499, 7.008845], [0.002675, 1.764655, 5.718572], [2.039657, 3.591154, 16.643322], [4.09645, 5.455076, 17.284802], [2.039574, 7.298746, 18.164042], [2.038028, 4.578041, 19.24028], [4.055592, 6.378098, 20.109113], [4.091103, 3.652188, 21.081835], [0.019007, 6.474631, 0.970674], [2.078825, 8.282874, 1.819585], [2.067658, 5.589749, 2.804103], [0.016021, 7.366877, 3.819034], [0.017063, 4.601824, 4.420788], [2.04467, 6.187652, 15.328345], [4.283614, 8.242454, 13.978787], [-0.003542, 5.483033, 13.364841], [2.049863, 7.33034, 12.491391], [2.050223, 4.616013, 11.410338], [0.033562, 6.410062, 10.513518], [2.051971, 8.225884, 9.654697], [2.050699, 5.529885, 8.65481], [4.103952, 7.315585, 7.648355], [-0.009603, 4.561428, 7.02734], [2.057349, 6.368646, 5.73606], [2.043705, -0.302079, 15.297402]]}, "relaxed_by_dft_angstrom": {"symbols": ["Ag", "Ag", "Ag", "Ag", "Ag", "Ag", "Ag", "Ag", "Ag", "Ag", "Ag", "Ag", "Ag", "Ag", "Ag", "Ag", "Ag", "Ag", "Ag", "Ag", "Ag", "Ag", "Ag", "Ag", "Ag", "Ag", "Ag", "Ag", "Ag", "Ag", "Ag", "Ag", "Ag", "Ag", "Ag", "Ag", "Ag", "Ag", "Ag", "Ag", "Ag", "Ag", "Ag", "Ag", "Ag", "Ag", "Ag", "Ag", "Ag", "Ag", "Ag", "Ag", "Ag", "Ag", "Ag", "Ag", "Ag", "Ag", "Ag", "Ag", "Ag", "Ag", "Ag", "Ag", "Ag", "Ag", "Ag", "Ag", "Ag", "Ag", "Ag", "Ag", "Ag", "Ag", "Ag", "Ag", "Ag", "Ag", "Ag", "Ag", "Ag", "Ag", "Ag", "Ag", "Ag", "Ag", "Ag", "Ag", "Ru"], "cell": [[8.2096, 0.0, 0.0], [0.0, 9.178612, 0.0], [-2.086607, -0.99435, 21.018016]], "positions": [[4.268335, 8.204221, 16.662815], [6.145186, 0.946495, 17.327385], [4.109497, 2.710432, 18.3353], [4.11811, -0.031449, 19.286492], [6.141872, 1.79674, 20.155807], [6.143553, -0.960738, 21.085348], [2.070705, 1.883997, 0.996397], [4.122696, 3.704814, 1.864737], [4.117786, 0.996086, 2.788434], [2.070586, 2.787145, 3.855057], [2.069377, 0.017026, 4.424193], [4.054525, 1.777464, 15.315753], [6.153956, 3.675575, 14.019241], [2.050257, 0.977124, 13.043415], [4.121851, 2.740982, 12.311919], [4.135353, 0.006009, 11.352445], [2.050519, 1.858431, 10.391174], [4.101457, 3.648994, 9.611959], [4.109659, 0.952164, 8.629125], [6.159661, 2.735015, 7.611143], [2.05313, -0.04495, 7.036369], [4.120628, 1.780532, 5.718969], [6.144853, 3.639247, 16.632076], [-0.013658, 5.447424, 17.273614], [6.145947, 7.219828, 18.384706], [6.143939, 4.550763, 19.273575], [0.023117, 6.37705, 20.111832], [-0.014223, 3.647743, 21.082428], [4.122756, 6.464082, 0.982242], [6.16482, 8.283022, 1.812686], [6.176104, 5.595585, 2.807255], [4.119391, 7.378623, 3.830931], [4.120365, 4.621965, 4.438402], [6.148587, 6.328426, 15.32785], [-0.213475, 8.23305, 13.977248], [4.098311, 5.476857, 13.373976], [6.152409, 7.232569, 12.248776], [6.155, 4.57941, 11.375982], [4.06611, 6.407497, 10.508936], [6.155668, 8.216104, 9.592353], [6.158402, 5.537832, 8.669711], [0.003325, 7.322637, 7.641074], [4.115933, 4.565965, 7.034546], [6.168558, 6.392027, 5.735088], [-0.185196, 8.205893, 16.661232], [2.038275, 0.940135, 17.565707], [-0.031981, 2.711103, 18.337215], [-0.041637, -0.030713, 19.285565], [2.037483, 1.826022, 20.206628], [2.035756, -0.955971, 21.028124], [6.175393, 1.882602, 0.994956], [0.017722, 3.70043, 1.839229], [0.020686, 1.002677, 2.801398], [6.169997, 2.788417, 3.84427], [6.172767, 0.018549, 4.403765], [0.033609, 1.77655, 15.316978], [2.048427, 3.600632, 14.00594], [6.15301, 0.989946, 13.302641], [-0.022186, 2.740916, 12.312618], [-0.035441, 0.006179, 11.351939], [6.156788, 1.830412, 10.456006], [0.001411, 3.649442, 9.607994], [-0.004708, 0.95108, 8.628091], [2.053986, 2.74219, 7.568699], [6.15753, -0.037784, 7.008156], [0.002764, 1.78215, 5.717707], [2.040328, 3.57849, 16.642128], [4.094028, 5.446474, 17.275588], [2.039107, 7.294399, 18.160549], [2.037043, 4.572322, 19.241348], [4.053113, 6.376681, 20.108984], [4.088346, 3.648742, 21.081496], [0.018492, 6.476445, 0.97299], [2.08048, 8.284374, 1.822114], [2.066538, 5.595488, 2.807336], [0.016569, 7.379071, 3.825498], [0.017285, 4.612407, 4.425922], [2.045621, 6.155018, 15.331045], [4.306802, 8.234845, 13.97913], [-0.000507, 5.477081, 13.371921], [2.048611, 7.331661, 12.501446], [2.050287, 4.614826, 11.408533], [0.034993, 6.408067, 10.509409], [2.051706, 8.223822, 9.658084], [2.051314, 5.531676, 8.649514], [4.104738, 7.321972, 7.636202], [-0.009325, 4.56824, 7.025944], [2.05741, 6.385582, 5.735886], [2.044187, -0.330691, 15.291986]]}}, {"cell": "clean Σ9(221) tilt boundary", "dft_version": "0.2.0", "k_mesh": [4, 4, 2], "energy_eV": -729973.9654584253, "stress_GPa": [[0.9094, 0.0, -0.0], [0.0, -0.1898, 0.0012], [-0.0, 0.0012, -0.1653]], "total_site_moment_bohr_magnetons": 0.0, "start_made_by": "relaxation in the learned potential PET-OMat", "start_angstrom": {"symbols": ["Ag", "Ag", "Ag", "Ag", "Ag", "Ag", "Ag", "Ag", "Ag", "Ag", "Ag", "Ag", "Ag", "Ag", "Ag", "Ag", "Ag", "Ag", "Ag", "Ag", "Ag", "Ag", "Ag", "Ag", "Ag", "Ag", "Ag", "Ag", "Ag", "Ag", "Ag", "Ag", "Ag", "Ag", "Ag", "Ag", "Ag", "Ag", "Ag", "Ag", "Ag", "Ag", "Ag", "Ag", "Ag", "Ag", "Ag", "Ag", "Ag", "Ag", "Ag", "Ag", "Ag", "Ag", "Ag", "Ag", "Ag", "Ag", "Ag", "Ag", "Ag", "Ag", "Ag", "Ag", "Ag", "Ag", "Ag", "Ag", "Ag", "Ag", "Ag", "Ag", "Ag", "Ag", "Ag", "Ag", "Ag", "Ag", "Ag", "Ag", "Ag", "Ag", "Ag", "Ag", "Ag", "Ag", "Ag", "Ag", "Ag", "Ag", "Ag", "Ag", "Ag", "Ag", "Ag", "Ag"], "cell": [[8.707596, 0.0, -0.0], [-0.0, 8.707596, -0.0], [0.0, -0.87076, 22.539511]], "positions": [[0.721107, 5.164327, 16.982692], [2.172373, 0.85327, 18.207372], [0.721107, 3.188183, 18.85959], [2.172373, 5.669962, 19.395938], [0.721107, -0.659623, 20.12996], [2.172373, 1.745143, 20.911504], [0.721107, 4.210205, 21.51801], [2.172373, 6.636723, 22.15543], [0.721107, 1.18628, 0.41057], [2.172373, 3.612797, 1.04799], [0.721107, 6.07786, 1.654497], [2.172373, 8.482626, 2.43604], [0.721107, 2.153041, 3.170062], [2.172373, 4.634819, 3.706411], [0.721107, 6.969732, 4.358628], [2.172373, 2.658675, 5.583309], [2.172373, 7.520952, 16.382705], [0.721107, 1.277627, 15.784224], [2.172373, 3.648886, 15.05628], [0.721107, 6.07953, 14.312937], [2.172373, -0.187838, 13.683051], [0.721107, 2.218915, 13.018023], [2.172373, 4.634779, 12.289835], [0.721107, 7.057175, 11.613167], [2.172373, 0.765828, 10.952833], [0.721107, 3.188224, 10.276165], [2.172373, 5.604088, 9.547977], [0.721107, 8.010841, 8.882949], [2.172373, 1.743473, 8.253064], [0.721107, 4.174116, 7.50972], [2.172373, 6.545376, 6.781776], [0.721107, 0.302051, 6.183296], [3.623639, 5.164327, 16.982692], [5.074905, 0.85327, 18.207372], [3.623639, 3.188183, 18.85959], [5.074905, 5.669962, 19.395938], [3.623639, -0.659623, 20.12996], [5.074905, 1.745143, 20.911504], [3.623639, 4.210205, 21.51801], [5.074905, 6.636723, 22.15543], [3.623639, 1.18628, 0.41057], [5.074905, 3.612797, 1.04799], [3.623639, 6.07786, 1.654497], [5.074905, 8.482626, 2.43604], [3.623639, 2.153041, 3.170062], [5.074905, 4.634819, 3.706411], [3.623639, 6.969732, 4.358628], [5.074905, 2.658675, 5.583309], [5.074905, 7.520952, 16.382705], [3.623639, 1.277627, 15.784224], [5.074905, 3.648886, 15.05628], [3.623639, 6.07953, 14.312937], [5.074905, -0.187838, 13.683051], [3.623639, 2.218915, 13.018023], [5.074905, 4.634779, 12.289835], [3.623639, 7.057175, 11.613167], [5.074905, 0.765828, 10.952833], [3.623639, 3.188224, 10.276165], [5.074905, 5.604088, 9.547977], [3.623639, 8.010841, 8.882949], [5.074905, 1.743473, 8.253064], [3.623639, 4.174116, 7.50972], [5.074905, 6.545376, 6.781776], [3.623639, 0.302051, 6.183296], [6.526171, 5.164327, 16.982692], [7.977437, 0.85327, 18.207372], [6.526171, 3.188183, 18.85959], [7.977437, 5.669962, 19.395938], [6.526171, -0.659623, 20.12996], [7.977437, 1.745143, 20.911504], [6.526171, 4.210205, 21.51801], [7.977437, 6.636723, 22.15543], [6.526171, 1.18628, 0.41057], [7.977437, 3.612797, 1.04799], [6.526171, 6.07786, 1.654497], [7.977437, 8.482626, 2.43604], [6.526171, 2.153041, 3.170062], [7.977437, 4.634819, 3.706411], [6.526171, 6.969732, 4.358628], [7.977437, 2.658675, 5.583309], [7.977437, 7.520952, 16.382705], [6.526171, 1.277627, 15.784224], [7.977437, 3.648886, 15.05628], [6.526171, 6.07953, 14.312937], [7.977437, -0.187838, 13.683051], [6.526171, 2.218915, 13.018023], [7.977437, 4.634779, 12.289835], [6.526171, 7.057175, 11.613167], [7.977437, 0.765828, 10.952833], [6.526171, 3.188224, 10.276165], [7.977437, 5.604088, 9.547977], [6.526171, 8.010841, 8.882949], [7.977437, 1.743473, 8.253064], [6.526171, 4.174116, 7.50972], [7.977437, 6.545376, 6.781776], [6.526171, 0.302051, 6.183296]]}, "relaxed_by_dft_angstrom": {"symbols": ["Ag", "Ag", "Ag", "Ag", "Ag", "Ag", "Ag", "Ag", "Ag", "Ag", "Ag", "Ag", "Ag", "Ag", "Ag", "Ag", "Ag", "Ag", "Ag", "Ag", "Ag", "Ag", "Ag", "Ag", "Ag", "Ag", "Ag", "Ag", "Ag", "Ag", "Ag", "Ag", "Ag", "Ag", "Ag", "Ag", "Ag", "Ag", "Ag", "Ag", "Ag", "Ag", "Ag", "Ag", "Ag", "Ag", "Ag", "Ag", "Ag", "Ag", "Ag", "Ag", "Ag", "Ag", "Ag", "Ag", "Ag", "Ag", "Ag", "Ag", "Ag", "Ag", "Ag", "Ag", "Ag", "Ag", "Ag", "Ag", "Ag", "Ag", "Ag", "Ag", "Ag", "Ag", "Ag", "Ag", "Ag", "Ag", "Ag", "Ag", "Ag", "Ag", "Ag", "Ag", "Ag", "Ag", "Ag", "Ag", "Ag", "Ag", "Ag", "Ag", "Ag", "Ag", "Ag", "Ag"], "cell": [[8.707596, 0.0, 0.0], [0.0, 8.707596, 0.0], [0.0, -0.87076, 22.539511]], "positions": [[0.721107, 5.164327, 16.982692], [2.172373, 0.85327, 18.207372], [0.721107, 3.188183, 18.85959], [2.172373, 5.669962, 19.395938], [0.721107, -0.659623, 20.12996], [2.172373, 1.745143, 20.911504], [0.721107, 4.210205, 21.51801], [2.172373, 6.636723, 22.15543], [0.721107, 1.18628, 0.41057], [2.172373, 3.612797, 1.04799], [0.721107, 6.07786, 1.654497], [2.172373, 8.482626, 2.43604], [0.721107, 2.153041, 3.170062], [2.172373, 4.634819, 3.706411], [0.721107, 6.969732, 4.358628], [2.172373, 2.658675, 5.583309], [2.172373, 7.520952, 16.382705], [0.721107, 1.277627, 15.784224], [2.172373, 3.648886, 15.05628], [0.721107, 6.07953, 14.312937], [2.172373, -0.187838, 13.683051], [0.721107, 2.218915, 13.018023], [2.172373, 4.634779, 12.289835], [0.721107, 7.057175, 11.613167], [2.172373, 0.765828, 10.952833], [0.721107, 3.188224, 10.276165], [2.172373, 5.604088, 9.547977], [0.721107, 8.010841, 8.882949], [2.172373, 1.743473, 8.253064], [0.721107, 4.174116, 7.50972], [2.172373, 6.545376, 6.781776], [0.721107, 0.302051, 6.183296], [3.623639, 5.164327, 16.982692], [5.074905, 0.85327, 18.207372], [3.623639, 3.188183, 18.85959], [5.074905, 5.669962, 19.395938], [3.623639, -0.659623, 20.12996], [5.074905, 1.745143, 20.911504], [3.623639, 4.210205, 21.51801], [5.074905, 6.636723, 22.15543], [3.623639, 1.18628, 0.41057], [5.074905, 3.612797, 1.04799], [3.623639, 6.07786, 1.654497], [5.074905, 8.482626, 2.43604], [3.623639, 2.153041, 3.170062], [5.074905, 4.634819, 3.706411], [3.623639, 6.969732, 4.358628], [5.074905, 2.658675, 5.583309], [5.074905, 7.520952, 16.382705], [3.623639, 1.277627, 15.784224], [5.074905, 3.648886, 15.05628], [3.623639, 6.07953, 14.312937], [5.074905, -0.187838, 13.683051], [3.623639, 2.218915, 13.018023], [5.074905, 4.634779, 12.289835], [3.623639, 7.057175, 11.613167], [5.074905, 0.765828, 10.952833], [3.623639, 3.188224, 10.276165], [5.074905, 5.604088, 9.547977], [3.623639, 8.010841, 8.882949], [5.074905, 1.743473, 8.253064], [3.623639, 4.174116, 7.50972], [5.074905, 6.545376, 6.781776], [3.623639, 0.302051, 6.183296], [6.526171, 5.164327, 16.982692], [7.977437, 0.85327, 18.207372], [6.526171, 3.188183, 18.85959], [7.977437, 5.669962, 19.395938], [6.526171, -0.659623, 20.12996], [7.977437, 1.745143, 20.911504], [6.526171, 4.210205, 21.51801], [7.977437, 6.636723, 22.15543], [6.526171, 1.18628, 0.41057], [7.977437, 3.612797, 1.04799], [6.526171, 6.07786, 1.654497], [7.977437, 8.482626, 2.43604], [6.526171, 2.153041, 3.170062], [7.977437, 4.634819, 3.706411], [6.526171, 6.969732, 4.358628], [7.977437, 2.658675, 5.583309], [7.977437, 7.520952, 16.382705], [6.526171, 1.277627, 15.784224], [7.977437, 3.648886, 15.05628], [6.526171, 6.07953, 14.312937], [7.977437, -0.187838, 13.683051], [6.526171, 2.218915, 13.018023], [7.977437, 4.634779, 12.289835], [6.526171, 7.057175, 11.613167], [7.977437, 0.765828, 10.952833], [6.526171, 3.188224, 10.276165], [7.977437, 5.604088, 9.547977], [6.526171, 8.010841, 8.882949], [7.977437, 1.743473, 8.253064], [6.526171, 4.174116, 7.50972], [7.977437, 6.545376, 6.781776], [6.526171, 0.302051, 6.183296]]}}, {"cell": "Σ9(221) tilt boundary with one Ru", "site": "in place of one Ag, 0.0 Å from site 8, with like sites only 2.90 Å apart, 12 neighbours at 2.80–2.90 Å and the next at 4.04, +1.6 µB", "energy_from_the_grain_eV": -0.021, "dft_version": "0.2.0", "k_mesh": [4, 4, 2], "energy_eV": -728258.8342705412, "stress_GPa": [[0.9759, -0.0, -0.0], [-0.0, -0.0114, 0.0184], [-0.0, 0.0184, 0.1135]], "total_site_moment_bohr_magnetons": 1.61, "start_made_by": "relaxation in the learned potential PET-OMat", "start_angstrom": {"symbols": ["Ag", "Ag", "Ag", "Ag", "Ag", "Ag", "Ag", "Ag", "Ag", "Ag", "Ag", "Ag", "Ag", "Ag", "Ag", "Ag", "Ag", "Ag", "Ag", "Ag", "Ag", "Ag", "Ag", "Ag", "Ag", "Ag", "Ag", "Ag", "Ag", "Ag", "Ag", "Ag", "Ag", "Ag", "Ag", "Ag", "Ag", "Ag", "Ag", "Ag", "Ag", "Ag", "Ag", "Ag", "Ag", "Ag", "Ag", "Ag", "Ag", "Ag", "Ag", "Ag", "Ag", "Ag", "Ag", "Ag", "Ag", "Ag", "Ag", "Ag", "Ag", "Ag", "Ag", "Ag", "Ag", "Ag", "Ag", "Ag", "Ag", "Ag", "Ag", "Ag", "Ag", "Ag", "Ag", "Ag", "Ag", "Ag", "Ag", "Ag", "Ag", "Ag", "Ag", "Ag", "Ag", "Ag", "Ag", "Ag", "Ag", "Ag", "Ag", "Ag", "Ru", "Ag", "Ag", "Ag"], "cell": [[8.707596, 0.0, 0.0], [0.0, 8.707596, 0.0], [0.0, -0.87076, 22.539511]], "positions": [[0.722005, 5.164005, 16.979877], [2.173472, 0.864436, 18.207217], [0.721937, 3.198222, 18.868886], [2.17242, 5.68123, 19.396068], [0.722166, -0.648271, 20.133833], [2.173489, 1.755226, 20.917854], [0.7219, 4.222473, 21.52697], [2.173198, 6.649185, 22.162964], [0.722664, 1.200149, 0.417342], [2.174531, 3.629267, 1.055922], [0.721484, 6.0917, 1.669276], [2.171712, 8.498559, 2.448207], [0.716951, 2.171197, 3.175695], [2.172423, 4.645367, 3.724105], [0.724832, 6.993931, 4.373822], [2.174613, 2.645805, 5.584265], [2.173637, 7.523464, 16.384421], [0.721785, 1.279326, 15.781015], [2.173963, 3.650619, 15.049971], [0.723151, 6.081046, 14.309135], [2.171986, -0.188312, 13.682529], [0.723541, 2.220113, 13.014118], [2.169548, 4.630596, 12.275196], [0.723253, 7.058033, 11.612355], [2.177669, 0.765559, 10.956592], [0.706735, 3.168998, 10.25703], [2.166245, 5.61008, 9.541762], [0.701472, 8.035302, 8.88919], [2.14953, 1.735301, 8.258032], [0.705428, 4.129892, 7.535642], [2.166027, 6.527561, 6.79186], [0.696244, 0.302165, 6.241332], [3.624583, 5.164104, 16.981116], [5.075694, 0.864436, 18.207217], [3.624583, 3.197997, 18.870411], [5.076746, 5.68123, 19.396068], [3.624583, -0.648397, 20.134318], [5.075677, 1.755226, 20.917854], [3.624583, 4.225575, 21.524542], [5.075968, 6.649185, 22.162964], [3.624583, 1.198652, 0.420374], [5.074636, 3.629267, 1.055922], [3.624583, 6.092526, 1.667487], [5.077454, 8.498559, 2.448207], [3.624583, 2.166741, 3.178599], [5.076744, 4.645367, 3.724105], [3.624583, 6.982764, 4.372671], [5.074553, 2.645805, 5.584265], [5.075529, 7.523464, 16.384421], [3.624583, 1.278078, 15.779947], [5.075204, 3.650619, 15.049971], [3.624583, 6.078093, 14.30849], [5.07718, -0.188312, 13.682529], [3.624583, 2.221377, 13.011852], [5.079619, 4.630596, 12.275196], [3.624583, 7.055755, 11.60952], [5.071498, 0.765559, 10.956592], [3.624583, 3.188343, 10.266677], [5.082921, 5.61008, 9.541762], [3.624583, 8.012568, 8.88632], [5.099637, 1.735301, 8.258032], [3.624583, 4.160171, 7.510541], [5.083139, 6.527561, 6.79186], [3.624583, 0.297755, 6.198217], [6.527162, 5.164005, 16.979877], [7.978381, 0.863535, 18.206686], [6.52723, 3.198222, 18.868886], [7.978381, 5.681756, 19.396269], [6.527001, -0.648271, 20.133833], [7.978381, 1.755539, 20.919232], [6.527267, 4.222473, 21.52697], [7.978381, 6.647899, 22.161981], [6.526502, 1.200149, 0.417342], [7.978381, 3.630388, 1.059676], [6.527682, 6.0917, 1.669276], [7.978381, 8.495255, 2.441044], [6.532216, 2.171197, 3.175695], [7.978381, 4.642167, 3.736822], [6.524335, 6.993931, 4.373822], [7.978381, 2.638565, 5.612584], [7.978381, 7.52366, 16.381993], [6.527381, 1.279326, 15.781015], [7.978381, 3.651961, 15.048911], [6.526015, 6.081046, 14.309135], [7.978381, -0.183893, 13.674901], [6.525625, 2.220113, 13.014118], [7.978381, 4.634893, 12.283627], [6.525914, 7.058033, 11.612355], [7.978381, 0.775762, 10.937395], [6.542431, 3.168998, 10.25703], [7.978381, 5.606776, 9.552958], [6.547695, 8.035302, 8.88919], [7.978381, 1.748234, 8.269273], [6.543738, 4.129892, 7.535642], [7.978381, 6.509142, 6.787393], [6.552922, 0.302165, 6.241332]]}, "relaxed_by_dft_angstrom": {"symbols": ["Ag", "Ag", "Ag", "Ag", "Ag", "Ag", "Ag", "Ag", "Ag", "Ag", "Ag", "Ag", "Ag", "Ag", "Ag", "Ag", "Ag", "Ag", "Ag", "Ag", "Ag", "Ag", "Ag", "Ag", "Ag", "Ag", "Ag", "Ag", "Ag", "Ag", "Ag", "Ag", "Ag", "Ag", "Ag", "Ag", "Ag", "Ag", "Ag", "Ag", "Ag", "Ag", "Ag", "Ag", "Ag", "Ag", "Ag", "Ag", "Ag", "Ag", "Ag", "Ag", "Ag", "Ag", "Ag", "Ag", "Ag", "Ag", "Ag", "Ag", "Ag", "Ag", "Ag", "Ag", "Ag", "Ag", "Ag", "Ag", "Ag", "Ag", "Ag", "Ag", "Ag", "Ag", "Ag", "Ag", "Ag", "Ag", "Ag", "Ag", "Ag", "Ag", "Ag", "Ag", "Ag", "Ag", "Ag", "Ag", "Ag", "Ag", "Ag", "Ag", "Ru", "Ag", "Ag", "Ag"], "cell": [[8.707596, 0.0, 0.0], [0.0, 8.707596, 0.0], [0.0, -0.87076, 22.539511]], "positions": [[0.722303, 5.169005, 16.980961], [2.172425, 0.865847, 18.213603], [0.721912, 3.202258, 18.855176], [2.172748, 5.69343, 19.394228], [0.722457, -0.652076, 20.130832], [2.172906, 1.760032, 20.912976], [0.722403, 4.226437, 21.519624], [2.174079, 6.649049, 22.168898], [0.721344, 1.198826, 0.40982], [2.1732, 3.627505, 1.058086], [0.721929, 6.086685, 1.670567], [2.173083, 8.501871, 2.449876], [0.720128, 2.160742, 3.174446], [2.174765, 4.642821, 3.734244], [0.72461, 6.984696, 4.365599], [2.174072, 2.645768, 5.584266], [2.174492, 7.527385, 16.399168], [0.721219, 1.283465, 15.78915], [2.17338, 3.646833, 15.063929], [0.721749, 6.084143, 14.314861], [2.174463, -0.18608, 13.691285], [0.723339, 2.219745, 13.014513], [2.170544, 4.628857, 12.288676], [0.722895, 7.057622, 11.614561], [2.176384, 0.762303, 10.958264], [0.711358, 3.172736, 10.258778], [2.168478, 5.600976, 9.547016], [0.708537, 8.024134, 8.884479], [2.157444, 1.734803, 8.256371], [0.711724, 4.145761, 7.516922], [2.168593, 6.527036, 6.785354], [0.708199, 0.299876, 6.212293], [3.624583, 5.16889, 16.982751], [5.076741, 0.865847, 18.213603], [3.624583, 3.201838, 18.856157], [5.076418, 5.69343, 19.394228], [3.624583, -0.650678, 20.130518], [5.07626, 1.760032, 20.912976], [3.624583, 4.226253, 21.518463], [5.075087, 6.649049, 22.168898], [3.624583, 1.201005, 0.411991], [5.075966, 3.627505, 1.058086], [3.624583, 6.088316, 1.669344], [5.076083, 8.501871, 2.449876], [3.624583, 2.16097, 3.175385], [5.074402, 4.642821, 3.734244], [3.624583, 6.982255, 4.366658], [5.075094, 2.645768, 5.584266], [5.074674, 7.527385, 16.399168], [3.624583, 1.285532, 15.79147], [5.075786, 3.646833, 15.063929], [3.624583, 6.081059, 14.31738], [5.074704, -0.18608, 13.691285], [3.624583, 2.222873, 13.016772], [5.078622, 4.628857, 12.288676], [3.624583, 7.052239, 11.614637], [5.072782, 0.762303, 10.958264], [3.624583, 3.184339, 10.266624], [5.080689, 5.600976, 9.547016], [3.624583, 8.008038, 8.88391], [5.091723, 1.734803, 8.256371], [3.624583, 4.164479, 7.502125], [5.080574, 6.527036, 6.785354], [3.624583, 0.296797, 6.189575], [6.526863, 5.169005, 16.980961], [7.978381, 0.863081, 18.213772], [6.527254, 3.202258, 18.855176], [7.978381, 5.692184, 19.392972], [6.52671, -0.652076, 20.130832], [7.978381, 1.761717, 20.913596], [6.526764, 4.226437, 21.519624], [7.978381, 6.647504, 22.167236], [6.527822, 1.198826, 0.40982], [7.978381, 3.627129, 1.061227], [6.527237, 6.086685, 1.670567], [7.978381, 8.497689, 2.447271], [6.529038, 2.160742, 3.174446], [7.978381, 4.640688, 3.740432], [6.524556, 6.984696, 4.365599], [7.978381, 2.642512, 5.597116], [7.978381, 7.526035, 16.399264], [6.527948, 1.283465, 15.78915], [7.978381, 3.645564, 15.06403], [6.527418, 6.084143, 14.314861], [7.978381, -0.183749, 13.687108], [6.525827, 2.219745, 13.014513], [7.978381, 4.630204, 12.291577], [6.526271, 7.057622, 11.614561], [7.978381, 0.769096, 10.943173], [6.537808, 3.172736, 10.258778], [7.978381, 5.602869, 9.553102], [6.540629, 8.024134, 8.884479], [7.978381, 1.739559, 8.250288], [6.537442, 4.145761, 7.516922], [7.978381, 6.516919, 6.783218], [6.540967, 0.299876, 6.212293]]}}, {"cell": "Σ9(221) tilt boundary with one Ru", "site": "in place of one Ag, 0.0 Å from site 10, with like sites only 2.90 Å apart, 12 neighbours at 2.83–2.91 Å and the next at 4.08, +1.6 µB", "energy_from_the_grain_eV": 0.037, "dft_version": "0.2.0", "k_mesh": [4, 4, 2], "energy_eV": -728258.7758324328, "stress_GPa": [[0.9744, -0.0, -0.0], [-0.0, -0.0212, 0.0051], [-0.0, 0.0051, 0.1161]], "total_site_moment_bohr_magnetons": 1.65, "start_made_by": "relaxation in the learned potential PET-OMat", "start_angstrom": {"symbols": ["Ag", "Ag", "Ag", "Ag", "Ag", "Ag", "Ag", "Ag", "Ag", "Ag", "Ag", "Ag", "Ag", "Ag", "Ag", "Ag", "Ag", "Ag", "Ag", "Ag", "Ag", "Ag", "Ag", "Ag", "Ag", "Ag", "Ag", "Ag", "Ag", "Ag", "Ag", "Ag", "Ag", "Ag", "Ag", "Ag", "Ag", "Ag", "Ag", "Ag", "Ag", "Ag", "Ag", "Ag", "Ag", "Ag", "Ag", "Ag", "Ag", "Ag", "Ag", "Ag", "Ag", "Ag", "Ag", "Ag", "Ag", "Ag", "Ag", "Ag", "Ag", "Ag", "Ag", "Ag", "Ag", "Ag", "Ag", "Ag", "Ag", "Ag", "Ag", "Ag", "Ag", "Ru", "Ag", "Ag", "Ag", "Ag", "Ag", "Ag", "Ag", "Ag", "Ag", "Ag", "Ag", "Ag", "Ag", "Ag", "Ag", "Ag", "Ag", "Ag", "Ag", "Ag", "Ag", "Ag"], "cell": [[8.707596, 0.0, 0.0], [0.0, 8.707596, 0.0], [0.0, -0.87076, 22.539511]], "positions": [[0.722055, 5.171811, 17.000314], [2.172081, 0.859682, 18.216353], [0.723344, 3.197475, 18.876088], [2.16747, 5.6693, 19.427606], [0.721583, -0.645864, 20.145018], [2.178848, 1.755623, 20.916823], [0.701966, 4.200884, 21.553358], [2.16508, 6.65389, 22.177034], [0.706194, 1.230932, 0.41892], [2.153318, 3.629614, 1.053399], [0.705572, 6.055768, 1.661892], [2.162397, 8.488528, 2.426308], [0.7075, 2.202957, 3.127474], [2.185672, 4.645571, 3.725124], [0.720766, 6.978349, 4.353262], [2.171396, 2.640219, 5.572041], [2.172933, 7.527888, 16.386441], [0.720968, 1.279372, 15.790742], [2.173885, 3.653939, 15.069434], [0.721936, 6.079694, 14.322432], [2.173827, -0.188423, 13.684198], [0.722643, 2.220586, 13.024323], [2.172947, 4.634022, 12.293096], [0.721505, 7.053548, 11.615604], [2.172991, 0.763614, 10.955552], [0.721306, 3.185658, 10.275822], [2.172267, 5.59747, 9.542464], [0.720888, 8.004798, 8.883931], [2.172702, 1.739745, 8.254684], [0.721822, 4.165747, 7.497137], [2.172916, 6.536778, 6.7745], [0.720624, 0.296146, 6.186235], [3.624583, 5.179836, 17.000494], [5.077085, 0.859682, 18.216353], [3.624583, 3.197087, 18.870806], [5.081696, 5.6693, 19.427606], [3.624583, -0.65499, 20.144266], [5.070318, 1.755623, 20.916823], [3.624583, 4.222262, 21.530869], [5.084086, 6.65389, 22.177034], [3.624583, 1.205312, 0.415873], [5.095848, 3.629614, 1.053399], [3.624583, 6.084464, 1.664035], [5.086769, 8.488528, 2.426308], [3.624583, 2.153778, 3.166547], [5.063494, 4.645571, 3.725124], [3.624583, 6.989388, 4.353105], [5.07777, 2.640219, 5.572041], [5.076233, 7.527888, 16.386441], [3.624583, 1.279067, 15.789388], [5.075281, 3.653939, 15.069434], [3.624583, 6.080059, 14.318805], [5.075339, -0.188423, 13.684198], [3.624583, 2.221427, 13.023975], [5.076219, 4.634022, 12.293096], [3.624583, 7.05282, 11.611076], [5.076175, 0.763614, 10.955552], [3.624583, 3.186723, 10.276874], [5.076899, 5.59747, 9.542464], [3.624583, 8.00491, 8.88257], [5.076464, 1.739745, 8.254684], [3.624583, 4.16382, 7.501014], [5.07625, 6.536778, 6.7745], [3.624583, 0.296641, 6.193045], [6.527111, 5.171811, 17.000314], [7.978381, 0.867124, 18.226964], [6.525822, 3.197475, 18.876088], [7.978381, 5.682342, 19.415878], [6.527583, -0.645864, 20.145018], [7.978381, 1.773184, 20.946491], [6.5472, 4.200884, 21.553358], [7.978381, 6.655293, 22.172421], [6.542972, 1.230932, 0.41892], [7.978381, 3.623772, 1.060394], [6.543594, 6.055768, 1.661892], [7.978381, 8.493867, 2.43775], [6.541666, 2.202957, 3.127474], [7.978381, 4.634121, 3.687842], [6.5284, 6.978349, 4.353262], [7.978381, 2.649738, 5.567638], [7.978381, 7.528289, 16.39488], [6.528198, 1.279372, 15.790742], [7.978381, 3.653516, 15.06607], [6.52723, 6.079694, 14.322432], [7.978381, -0.188062, 13.687733], [6.526523, 2.220586, 13.024323], [7.978381, 4.634245, 12.293881], [6.527661, 7.053548, 11.615604], [7.978381, 0.765077, 10.954949], [6.52786, 3.185658, 10.275822], [7.978381, 5.597317, 9.544054], [6.528278, 8.004798, 8.883931], [7.978381, 1.740399, 8.248494], [6.527343, 4.165747, 7.497137], [7.978381, 6.534728, 6.773401], [6.528542, 0.296146, 6.186235]]}, "relaxed_by_dft_angstrom": {"symbols": ["Ag", "Ag", "Ag", "Ag", "Ag", "Ag", "Ag", "Ag", "Ag", "Ag", "Ag", "Ag", "Ag", "Ag", "Ag", "Ag", "Ag", "Ag", "Ag", "Ag", "Ag", "Ag", "Ag", "Ag", "Ag", "Ag", "Ag", "Ag", "Ag", "Ag", "Ag", "Ag", "Ag", "Ag", "Ag", "Ag", "Ag", "Ag", "Ag", "Ag", "Ag", "Ag", "Ag", "Ag", "Ag", "Ag", "Ag", "Ag", "Ag", "Ag", "Ag", "Ag", "Ag", "Ag", "Ag", "Ag", "Ag", "Ag", "Ag", "Ag", "Ag", "Ag", "Ag", "Ag", "Ag", "Ag", "Ag", "Ag", "Ag", "Ag", "Ag", "Ag", "Ag", "Ru", "Ag", "Ag", "Ag", "Ag", "Ag", "Ag", "Ag", "Ag", "Ag", "Ag", "Ag", "Ag", "Ag", "Ag", "Ag", "Ag", "Ag", "Ag", "Ag", "Ag", "Ag", "Ag"], "cell": [[8.707596, 0.0, 0.0], [0.0, 8.707596, 0.0], [0.0, -0.87076, 22.539511]], "positions": [[0.721509, 5.172106, 16.99805], [2.173745, 0.86326, 18.219156], [0.722696, 3.200252, 18.867173], [2.170276, 5.682497, 19.415936], [0.720998, -0.650371, 20.139085], [2.176436, 1.758661, 20.913053], [0.708249, 4.208331, 21.542511], [2.168585, 6.65057, 22.17675], [0.711313, 1.220026, 0.413439], [2.158096, 3.626066, 1.057831], [0.711231, 6.063367, 1.666059], [2.167996, 8.496139, 2.437124], [0.710818, 2.180217, 3.143114], [2.180994, 4.642236, 3.730844], [0.722267, 6.97664, 4.350753], [2.170461, 2.643292, 5.573531], [2.173521, 7.52937, 16.403095], [0.720912, 1.28277, 15.795382], [2.174004, 3.649544, 15.076686], [0.723062, 6.082605, 14.326904], [2.174434, -0.18608, 13.691825], [0.723404, 2.221893, 13.023052], [2.173672, 4.632693, 12.298251], [0.721675, 7.053787, 11.618729], [2.173348, 0.762465, 10.95447], [0.721892, 3.187421, 10.272174], [2.173773, 5.595809, 9.546824], [0.720107, 8.002058, 8.879781], [2.171844, 1.73567, 8.250755], [0.72244, 4.171234, 7.493271], [2.172838, 6.533906, 6.771527], [0.72002, 0.296148, 6.175744], [3.624583, 5.18001, 16.994407], [5.075421, 0.86326, 18.219156], [3.624583, 3.201513, 18.856176], [5.07889, 5.682497, 19.415936], [3.624583, -0.658362, 20.133933], [5.072729, 1.758661, 20.913053], [3.624583, 4.221008, 21.523825], [5.080581, 6.65057, 22.17675], [3.624583, 1.202763, 0.408144], [5.09107, 3.626066, 1.057831], [3.624583, 6.082214, 1.66442], [5.08117, 8.496139, 2.437124], [3.624583, 2.152421, 3.167265], [5.068172, 4.642236, 3.730844], [3.624583, 6.982213, 4.351056], [5.078705, 2.643292, 5.573531], [5.075645, 7.52937, 16.403095], [3.624583, 1.285706, 15.793854], [5.075162, 3.649544, 15.076686], [3.624583, 6.08476, 14.319834], [5.074732, -0.18608, 13.691825], [3.624583, 2.223693, 13.020576], [5.075494, 4.632693, 12.298251], [3.624583, 7.055148, 11.61196], [5.075818, 0.762465, 10.95447], [3.624583, 3.185886, 10.269022], [5.075393, 5.595809, 9.546824], [3.624583, 8.003319, 8.874761], [5.077322, 1.73567, 8.250755], [3.624583, 4.168521, 7.490524], [5.076328, 6.533906, 6.771527], [3.624583, 0.297207, 6.17794], [6.527657, 5.172106, 16.99805], [7.978381, 0.865516, 18.225509], [6.52647, 3.200252, 18.867173], [7.978381, 5.689019, 19.410832], [6.528168, -0.650371, 20.139085], [7.978381, 1.771201, 20.934432], [6.540917, 4.208331, 21.542511], [7.978381, 6.649641, 22.176413], [6.537853, 1.220026, 0.413439], [7.978381, 3.625854, 1.063354], [6.537935, 6.063367, 1.666059], [7.978381, 8.496611, 2.442974], [6.538348, 2.180217, 3.143114], [7.978381, 4.636847, 3.710976], [6.526899, 6.97664, 4.350753], [7.978381, 2.65159, 5.572673], [7.978381, 7.529647, 16.40271], [6.528254, 1.28277, 15.795382], [7.978381, 3.647501, 15.077577], [6.526104, 6.082605, 14.326904], [7.978381, -0.185887, 13.690666], [6.525762, 2.221893, 13.023052], [7.978381, 4.632417, 12.303709], [6.527491, 7.053787, 11.618729], [7.978381, 0.765698, 10.954205], [6.527274, 3.187421, 10.272174], [7.978381, 5.595164, 9.550213], [6.529059, 8.002058, 8.879781], [7.978381, 1.738239, 8.248164], [6.526726, 4.171234, 7.493271], [7.978381, 6.531957, 6.768934], [6.529146, 0.296148, 6.175744]]}}, {"cell": "Σ9(221) tilt boundary with one Ru", "site": "in place of one Ag, 0.1 Å from site 4, with like sites only 2.90 Å apart, 11 neighbours at 2.84–2.89 Å and the next at 3.69, +1.6 µB", "energy_from_the_grain_eV": 0.16, "dft_version": "0.2.0", "k_mesh": [4, 4, 2], "energy_eV": -728258.6525003146, "stress_GPa": [[1.013, -0.0, -0.0], [-0.0, -0.0426, -0.0747], [-0.0, -0.0747, 0.1566]], "total_site_moment_bohr_magnetons": 1.58, "start_made_by": "relaxation in the learned potential PET-OMat", "start_angstrom": {"symbols": ["Ag", "Ag", "Ag", "Ag", "Ag", "Ag", "Ag", "Ag", "Ag", "Ag", "Ag", "Ag", "Ag", "Ag", "Ag", "Ag", "Ag", "Ru", "Ag", "Ag", "Ag", "Ag", "Ag", "Ag", "Ag", "Ag", "Ag", "Ag", "Ag", "Ag", "Ag", "Ag", "Ag", "Ag", "Ag", "Ag", "Ag", "Ag", "Ag", "Ag", "Ag", "Ag", "Ag", "Ag", "Ag", "Ag", "Ag", "Ag", "Ag", "Ag", "Ag", "Ag", "Ag", "Ag", "Ag", "Ag", "Ag", "Ag", "Ag", "Ag", "Ag", "Ag", "Ag", "Ag", "Ag", "Ag", "Ag", "Ag", "Ag", "Ag", "Ag", "Ag", "Ag", "Ag", "Ag", "Ag", "Ag", "Ag", "Ag", "Ag", "Ag", "Ag", "Ag", "Ag", "Ag", "Ag", "Ag", "Ag", "Ag", "Ag", "Ag", "Ag", "Ag", "Ag", "Ag", "Ag"], "cell": [[8.707596, 0.0, 0.0], [0.0, 8.707596, 0.0], [0.0, -0.87076, 22.539511]], "positions": [[0.722051, 5.202929, 16.998221], [2.142537, 0.913232, 18.144679], [0.722051, 3.219077, 18.844062], [2.175679, 5.68764, 19.408181], [0.722051, -0.628492, 20.099432], [2.173973, 1.760263, 20.896689], [0.722051, 4.221313, 21.51538], [2.172882, 6.662223, 22.142835], [0.722051, 1.20674, 0.400446], [2.172817, 3.627564, 1.04672], [0.722051, 6.094648, 1.650299], [2.172346, 8.497355, 2.428106], [0.722051, 2.165444, 3.170486], [2.17313, 4.645786, 3.709897], [0.722051, 6.984672, 4.359608], [2.172472, 2.664465, 5.589666], [2.159016, 7.539405, 16.378271], [0.722051, 1.212306, 15.714303], [2.14622, 3.587258, 15.139527], [0.722051, 6.05506, 14.326949], [2.157736, -0.196319, 13.69806], [0.722051, 2.202876, 13.047822], [2.173194, 4.615956, 12.321564], [0.722051, 7.033209, 11.622354], [2.175141, 0.753933, 10.963892], [0.722051, 3.177148, 10.302387], [2.175535, 5.593619, 9.564106], [0.722051, 8.002001, 8.896441], [2.173167, 1.741728, 8.266148], [0.722051, 4.172147, 7.526002], [2.174013, 6.544577, 6.788739], [0.722051, 0.304477, 6.198609], [3.619359, 5.182591, 16.992595], [5.075849, 0.886559, 18.188475], [3.626231, 3.207768, 18.867072], [5.075849, 5.691943, 19.397899], [3.619309, -0.623967, 20.100197], [5.075849, 1.76104, 20.904516], [3.624216, 4.226425, 21.522283], [5.075849, 6.66165, 22.141749], [3.625255, 1.205994, 0.404814], [5.075849, 3.628479, 1.048118], [3.623296, 6.095907, 1.651724], [5.075849, 8.49668, 2.429733], [3.624196, 2.164931, 3.172948], [5.075849, 4.647062, 3.707839], [3.623755, 6.985151, 4.359205], [5.075849, 2.666318, 5.589082], [5.075849, 7.521633, 16.392963], [3.602755, 1.252329, 15.769814], [5.075849, 3.627478, 15.089859], [3.618491, 6.052039, 14.330601], [5.075849, -0.208287, 13.690139], [3.623146, 2.210688, 13.037942], [5.075849, 4.61952, 12.311542], [3.620913, 7.045154, 11.634056], [5.075849, 0.756727, 10.969938], [3.623054, 3.180931, 10.295754], [5.075849, 5.597668, 9.564742], [3.626213, 8.004371, 8.895864], [5.075849, 1.742303, 8.266599], [3.625266, 4.171293, 7.524653], [5.075849, 6.543401, 6.785699], [3.624661, 0.305937, 6.195944], [6.532339, 5.182591, 16.992595], [8.009161, 0.913232, 18.144679], [6.525467, 3.207768, 18.867072], [7.976019, 5.68764, 19.408181], [6.532389, -0.623967, 20.100197], [7.977725, 1.760263, 20.896689], [6.527482, 4.226425, 21.522283], [7.978816, 6.662223, 22.142835], [6.526443, 1.205994, 0.404814], [7.978881, 3.627564, 1.04672], [6.528402, 6.095907, 1.651724], [7.979352, 8.497355, 2.428106], [6.527502, 2.164931, 3.172948], [7.978569, 4.645786, 3.709897], [6.527943, 6.985151, 4.359205], [7.979226, 2.664465, 5.589666], [7.992682, 7.539405, 16.378271], [6.548943, 1.252329, 15.769814], [8.005478, 3.587258, 15.139527], [6.533207, 6.052039, 14.330601], [7.993962, -0.196319, 13.69806], [6.528552, 2.210688, 13.037942], [7.978504, 4.615956, 12.321564], [6.530785, 7.045154, 11.634056], [7.976557, 0.753933, 10.963892], [6.528644, 3.180931, 10.295754], [7.976163, 5.593619, 9.564106], [6.525485, 8.004371, 8.895864], [7.978531, 1.741728, 8.266148], [6.526432, 4.171293, 7.524653], [7.977685, 6.544577, 6.788739], [6.527037, 0.305937, 6.195944]]}, "relaxed_by_dft_angstrom": {"symbols": ["Ag", "Ag", "Ag", "Ag", "Ag", "Ag", "Ag", "Ag", "Ag", "Ag", "Ag", "Ag", "Ag", "Ag", "Ag", "Ag", "Ag", "Ru", "Ag", "Ag", "Ag", "Ag", "Ag", "Ag", "Ag", "Ag", "Ag", "Ag", "Ag", "Ag", "Ag", "Ag", "Ag", "Ag", "Ag", "Ag", "Ag", "Ag", "Ag", "Ag", "Ag", "Ag", "Ag", "Ag", "Ag", "Ag", "Ag", "Ag", "Ag", "Ag", "Ag", "Ag", "Ag", "Ag", "Ag", "Ag", "Ag", "Ag", "Ag", "Ag", "Ag", "Ag", "Ag", "Ag", "Ag", "Ag", "Ag", "Ag", "Ag", "Ag", "Ag", "Ag", "Ag", "Ag", "Ag", "Ag", "Ag", "Ag", "Ag", "Ag", "Ag", "Ag", "Ag", "Ag", "Ag", "Ag", "Ag", "Ag", "Ag", "Ag", "Ag", "Ag", "Ag", "Ag", "Ag", "Ag"], "cell": [[8.707596, 0.0, 0.0], [0.0, 8.707596, 0.0], [0.0, -0.87076, 22.539511]], "positions": [[0.722051, 5.182044, 16.988743], [2.151059, 0.897203, 18.184755], [0.722051, 3.218533, 18.851417], [2.17563, 5.700349, 19.398727], [0.722051, -0.638094, 20.117757], [2.174889, 1.765455, 20.904613], [0.722051, 4.230373, 21.513835], [2.175247, 6.660031, 22.155801], [0.722051, 1.206189, 0.403333], [2.171688, 3.629418, 1.05556], [0.722051, 6.092955, 1.657807], [2.17325, 8.501868, 2.439452], [0.722051, 2.156718, 3.173846], [2.172551, 4.642768, 3.725139], [0.722051, 6.981085, 4.356325], [2.171632, 2.657506, 5.589317], [2.162554, 7.534635, 16.39734], [0.722051, 1.227962, 15.750168], [2.154044, 3.605198, 15.104022], [0.722051, 6.067785, 14.326117], [2.165282, -0.187185, 13.702493], [0.722051, 2.202499, 13.031135], [2.172746, 4.618684, 12.316513], [0.722051, 7.045214, 11.625857], [2.176141, 0.753719, 10.95851], [0.722051, 3.17923, 10.287796], [2.173831, 5.592386, 9.562212], [0.722051, 7.99875, 8.886768], [2.172945, 1.737166, 8.259554], [0.722051, 4.17564, 7.511721], [2.174214, 6.535788, 6.779797], [0.722051, 0.298793, 6.186808], [3.619666, 5.172426, 16.984996], [5.075849, 0.886657, 18.196131], [3.626529, 3.210591, 18.858971], [5.075849, 5.703495, 19.388965], [3.62246, -0.632055, 20.107219], [5.075849, 1.764076, 20.9063], [3.624181, 4.229498, 21.518921], [5.075849, 6.657869, 22.15258], [3.625011, 1.204585, 0.40418], [5.075849, 3.626518, 1.054853], [3.623438, 6.090764, 1.659186], [5.075849, 8.50039, 2.437158], [3.624014, 2.157854, 3.174572], [5.075849, 4.643371, 3.722079], [3.624148, 6.981403, 4.354144], [5.075849, 2.658571, 5.586926], [5.075849, 7.524496, 16.407563], [3.603713, 1.265835, 15.784681], [5.075849, 3.625761, 15.08648], [3.620536, 6.066793, 14.329429], [5.075849, -0.198692, 13.699938], [3.62592, 2.21389, 13.027225], [5.075849, 4.624572, 12.311516], [3.622324, 7.047743, 11.629827], [5.075849, 0.753063, 10.964326], [3.625561, 3.181304, 10.284814], [5.075849, 5.59555, 9.559186], [3.625973, 7.998471, 8.885034], [5.075849, 1.735649, 8.258198], [3.625602, 4.173, 7.510435], [5.075849, 6.53436, 6.775484], [3.624783, 0.301309, 6.182395], [6.532032, 5.172426, 16.984996], [8.000639, 0.897203, 18.184755], [6.525169, 3.210591, 18.858971], [7.976068, 5.700349, 19.398727], [6.529238, -0.632055, 20.107219], [7.976809, 1.765455, 20.904613], [6.527517, 4.229498, 21.518921], [7.976451, 6.660031, 22.155801], [6.526687, 1.204585, 0.40418], [7.98001, 3.629418, 1.05556], [6.52826, 6.090764, 1.659186], [7.978448, 8.501868, 2.439452], [6.527684, 2.157854, 3.174572], [7.979147, 4.642768, 3.725139], [6.52755, 6.981403, 4.354144], [7.980066, 2.657506, 5.589317], [7.989144, 7.534635, 16.39734], [6.547985, 1.265835, 15.784681], [7.997654, 3.605198, 15.104022], [6.531162, 6.066793, 14.329429], [7.986416, -0.187185, 13.702493], [6.525778, 2.21389, 13.027225], [7.978952, 4.618684, 12.316513], [6.529374, 7.047743, 11.629827], [7.975557, 0.753719, 10.95851], [6.526137, 3.181304, 10.284814], [7.977867, 5.592386, 9.562212], [6.525725, 7.998471, 8.885034], [7.978753, 1.737166, 8.259554], [6.526096, 4.173, 7.510435], [7.977484, 6.535788, 6.779797], [6.526915, 0.301309, 6.182395]]}}, {"cell": "clean Σ5(100) twist boundary", "dft_version": "0.2.0", "k_mesh": [4, 4, 2], "energy_eV": -760389.0121489483, "stress_GPa": [[1.06, -0.0286, 0.0035], [-0.0286, 1.1029, 0.0017], [0.0035, 0.0017, 0.3469]], "total_site_moment_bohr_magnetons": 0.0, "start_made_by": "relaxation in the learned potential PET-OMat", "start_angstrom": {"symbols": ["Ag", "Ag", "Ag", "Ag", "Ag", "Ag", "Ag", "Ag", "Ag", "Ag", "Ag", "Ag", "Ag", "Ag", "Ag", "Ag", "Ag", "Ag", "Ag", "Ag", "Ag", "Ag", "Ag", "Ag", "Ag", "Ag", "Ag", "Ag", "Ag", "Ag", "Ag", "Ag", "Ag", "Ag", "Ag", "Ag", "Ag", "Ag", "Ag", "Ag", "Ag", "Ag", "Ag", "Ag", "Ag", "Ag", "Ag", "Ag", "Ag", "Ag", "Ag", "Ag", "Ag", "Ag", "Ag", "Ag", "Ag", "Ag", "Ag", "Ag", "Ag", "Ag", "Ag", "Ag", "Ag", "Ag", "Ag", "Ag", "Ag", "Ag", "Ag", "Ag", "Ag", "Ag", "Ag", "Ag", "Ag", "Ag", "Ag", "Ag", "Ag", "Ag", "Ag", "Ag", "Ag", "Ag", "Ag", "Ag", "Ag", "Ag", "Ag", "Ag", "Ag", "Ag", "Ag", "Ag", "Ag", "Ag", "Ag", "Ag"], "cell": [[8.707596, -2.902532, 0.0], [2.902532, 8.707596, 0.0], [2.322026, 1.161013, 21.199068]], "positions": [[11.021211, 4.079211, 16.88076], [5.206446, 4.1582, 17.155065], [5.296016, 6.994522, 17.153913], [2.237293, 1.16633, 17.154943], [11.03289, 1.100667, 17.155405], [12.455213, 5.500447, 19.139728], [6.668747, 5.534104, 19.210138], [9.589259, 2.657854, 19.149111], [3.795747, 2.606174, 19.139265], [3.732892, 5.552141, 19.139755], [-0.008127, 0.016319, 0.010571], [8.709951, 0.014754, 0.010355], [8.705249, 2.922838, 0.026208], [5.210651, 4.075877, 21.194002], [2.883923, 5.822948, 0.010787], [1.460686, 1.498269, 2.080482], [10.183007, 1.446574, 2.080454], [10.120153, 4.392542, 2.080945], [4.32664, 4.340861, 2.071099], [7.247153, 1.464612, 2.010072], [2.894688, 2.919504, 4.33945], [2.883009, 5.898048, 4.064805], [11.678606, 5.832385, 4.065267], [8.619883, 0.004194, 4.066297], [8.709453, 2.840515, 4.065145], [4.288993, 7.327638, 14.664679], [9.570921, -0.274099, 14.938984], [9.044216, 3.734495, 14.664339], [11.366513, 2.102775, 14.664801], [4.868726, 3.152712, 14.665831], [9.279566, 1.719918, 12.680479], [2.859581, 2.92118, 12.670633], [11.018485, 4.080808, 12.609606], [4.670999, 5.236505, 12.680016], [12.765568, 6.440314, 12.679989], [11.311748, 2.048092, 10.610105], [4.931215, 3.218429, 10.609889], [4.352328, 7.274881, 10.625742], [9.563571, -0.276166, 10.594468], [8.984685, 3.780286, 10.610321], [4.636334, 5.278797, 8.539731], [1.150331, 0.558401, 8.540221], [9.2449, 1.762211, 8.540194], [2.897414, 2.917907, 8.610604], [11.056318, 4.077535, 8.549577], [9.626907, -0.328923, 6.555531], [9.047174, 3.846004, 6.554378], [2.549387, 4.89594, 6.555409], [4.871683, 3.26422, 6.555871], [4.344979, 7.272814, 6.281226], [5.216147, 1.176679, 16.88076], [11.01151, 7.060732, 17.155065], [8.198548, 1.189458, 17.153913], [8.042357, 4.068862, 17.154943], [8.130358, 6.905731, 17.155405], [6.650149, 2.597915, 19.139728], [9.571279, -0.27096, 19.210138], [6.686728, 8.462918, 19.149111], [9.600811, 5.508705, 19.139265], [6.635424, -0.252923, 19.139755], [5.796937, 2.918851, 0.010571], [5.807419, 5.819818, 0.010355], [2.900185, 0.020306, 0.026208], [11.015715, 6.978409, 21.194002], [5.786455, 0.017884, 0.010787], [7.26575, 4.400801, 2.080482], [7.280476, 7.251638, 2.080454], [4.315089, 1.49001, 2.080945], [7.229172, -1.464203, 2.071099], [4.344621, 7.269675, 2.010072], [8.699752, 5.822036, 4.33945], [5.785541, 0.092984, 4.064805], [5.873543, 2.929853, 4.065267], [5.717351, 5.809258, 4.066297], [2.904389, -0.062016, 4.065145], [7.191525, 1.522574, 14.664679], [6.668389, 5.530965, 14.938984], [3.239152, 0.831964, 14.664339], [8.463981, 7.907839, 14.664801], [10.673789, 6.055243, 14.665831], [6.377034, 7.524982, 12.680479], [8.664645, 5.823712, 12.670633], [5.213421, 1.178276, 12.609606], [7.573531, -0.568559, 12.680016], [6.960504, 3.537782, 12.679989], [5.506684, -0.85444, 10.610105], [10.736278, 6.120961, 10.609889], [7.25486, 1.469817, 10.625742], [6.661039, 5.528898, 10.594468], [3.179621, 0.877754, 10.610321], [7.538866, -0.526266, 8.539731], [6.955395, 3.460933, 8.540221], [6.342368, 7.567275, 8.540194], [8.702478, 5.820439, 8.610604], [5.251254, 1.175003, 8.549577], [6.724375, 5.476141, 6.555531], [3.24211, 0.943472, 6.554378], [5.451919, -0.909124, 6.555409], [10.676747, 6.166752, 6.555871], [7.247511, 1.46775, 6.281226]]}, "relaxed_by_dft_angstrom": {"symbols": ["Ag", "Ag", "Ag", "Ag", "Ag", "Ag", "Ag", "Ag", "Ag", "Ag", "Ag", "Ag", "Ag", "Ag", "Ag", "Ag", "Ag", "Ag", "Ag", "Ag", "Ag", "Ag", "Ag", "Ag", "Ag", "Ag", "Ag", "Ag", "Ag", "Ag", "Ag", "Ag", "Ag", "Ag", "Ag", "Ag", "Ag", "Ag", "Ag", "Ag", "Ag", "Ag", "Ag", "Ag", "Ag", "Ag", "Ag", "Ag", "Ag", "Ag", "Ag", "Ag", "Ag", "Ag", "Ag", "Ag", "Ag", "Ag", "Ag", "Ag", "Ag", "Ag", "Ag", "Ag", "Ag", "Ag", "Ag", "Ag", "Ag", "Ag", "Ag", "Ag", "Ag", "Ag", "Ag", "Ag", "Ag", "Ag", "Ag", "Ag", "Ag", "Ag", "Ag", "Ag", "Ag", "Ag", "Ag", "Ag", "Ag", "Ag", "Ag", "Ag", "Ag", "Ag", "Ag", "Ag", "Ag", "Ag", "Ag", "Ag"], "cell": [[8.707596, -2.902532, 0.0], [2.902532, 8.707596, 0.0], [2.322026, 1.161013, 21.199068]], "positions": [[11.021211, 4.079211, 16.88076], [5.206446, 4.1582, 17.155065], [5.296016, 6.994522, 17.153913], [2.237293, 1.16633, 17.154943], [11.03289, 1.100667, 17.155405], [12.455213, 5.500447, 19.139728], [6.668747, 5.534104, 19.210138], [9.58926, 2.657854, 19.149111], [3.795747, 2.606173, 19.139265], [3.732892, 5.552141, 19.139755], [-0.008127, 0.016319, 0.010571], [8.709951, 0.014754, 0.010355], [8.705249, 2.922838, 0.026208], [5.210651, 4.075877, 21.194002], [2.883923, 5.822948, 0.010787], [1.460686, 1.498269, 2.080482], [10.183007, 1.446574, 2.080455], [10.120153, 4.392542, 2.080945], [4.32664, 4.340861, 2.071099], [7.247153, 1.464611, 2.010072], [2.894688, 2.919504, 4.33945], [2.883009, 5.898048, 4.064805], [11.678607, 5.832385, 4.065267], [8.619883, 0.004194, 4.066297], [8.709453, 2.840515, 4.065145], [4.288993, 7.327638, 14.664679], [9.570921, -0.274099, 14.938984], [9.044217, 3.734495, 14.664339], [11.366513, 2.102775, 14.664801], [4.868726, 3.152711, 14.665831], [9.279566, 1.719918, 12.680479], [2.859581, 2.92118, 12.670633], [11.018485, 4.080808, 12.609606], [4.670999, 5.236505, 12.680016], [12.765568, 6.440314, 12.679989], [11.311748, 2.048092, 10.610105], [4.931215, 3.218429, 10.609889], [4.352328, 7.274881, 10.625742], [9.563571, -0.276166, 10.594468], [8.984685, 3.780286, 10.610321], [4.636334, 5.278797, 8.539731], [1.150331, 0.558401, 8.540221], [9.2449, 1.762211, 8.540194], [2.897414, 2.917907, 8.610604], [11.056318, 4.077535, 8.549577], [9.626907, -0.328923, 6.555531], [9.047174, 3.846004, 6.554379], [2.549387, 4.89594, 6.555409], [4.871683, 3.26422, 6.555871], [4.344979, 7.272814, 6.281226], [5.216147, 1.176679, 16.88076], [11.01151, 7.060732, 17.155065], [8.198548, 1.189458, 17.153913], [8.042357, 4.068862, 17.154943], [8.130358, 6.905731, 17.155405], [6.650149, 2.597915, 19.139728], [9.571279, -0.27096, 19.210138], [6.686728, 8.462918, 19.149111], [9.600811, 5.508705, 19.139265], [6.635424, -0.252923, 19.139755], [5.796937, 2.918851, 0.010571], [5.807419, 5.819818, 0.010355], [2.900185, 0.020306, 0.026208], [11.015715, 6.978409, 21.194002], [5.786455, 0.017884, 0.010787], [7.26575, 4.400801, 2.080482], [7.280475, 7.251638, 2.080455], [4.315089, 1.49001, 2.080945], [7.229172, -1.464203, 2.071099], [4.344621, 7.269675, 2.010072], [8.699752, 5.822036, 4.33945], [5.785541, 0.092984, 4.064805], [5.873543, 2.929853, 4.065267], [5.717351, 5.809258, 4.066297], [2.904389, -0.062017, 4.065145], [7.191525, 1.522574, 14.664679], [6.668389, 5.530965, 14.938984], [3.239153, 0.831963, 14.664339], [8.463981, 7.907839, 14.664801], [10.67379, 6.055243, 14.665831], [6.377034, 7.524982, 12.680479], [8.664645, 5.823712, 12.670633], [5.213421, 1.178276, 12.609606], [7.573531, -0.568559, 12.680016], [6.960504, 3.537782, 12.679989], [5.506684, -0.85444, 10.610105], [10.736279, 6.120961, 10.609889], [7.25486, 1.469817, 10.625742], [6.661039, 5.528898, 10.594468], [3.179621, 0.877754, 10.610321], [7.538866, -0.526267, 8.539731], [6.955395, 3.460933, 8.540221], [6.342368, 7.567275, 8.540194], [8.702478, 5.820439, 8.610604], [5.251254, 1.175003, 8.549577], [6.724375, 5.476141, 6.555531], [3.24211, 0.943472, 6.554379], [5.451919, -0.909124, 6.555409], [10.676747, 6.166752, 6.555871], [7.247511, 1.46775, 6.281226]]}}, {"cell": "Σ5(100) twist boundary with one Ru", "site": "in place of one Ag, 0.0 Å from site 4, 12 neighbours at 2.84–2.90 Å and the next at 4.07, +1.5 µB", "energy_from_the_grain_eV": -0.028, "dft_version": "0.2.0", "k_mesh": [4, 4, 2], "energy_eV": -758673.8916943836, "stress_GPa": [[1.2461, -0.0243, -0.0218], [-0.0243, 1.3031, -0.0054], [-0.0218, -0.0054, 0.4442]], "total_site_moment_bohr_magnetons": 1.51, "start_made_by": "relaxation in the learned potential PET-OMat", "start_angstrom": {"symbols": ["Ag", "Ag", "Ag", "Ag", "Ag", "Ag", "Ag", "Ag", "Ag", "Ag", "Ag", "Ag", "Ag", "Ag", "Ag", "Ag", "Ag", "Ag", "Ag", "Ag", "Ag", "Ag", "Ag", "Ag", "Ag", "Ag", "Ag", "Ag", "Ag", "Ag", "Ag", "Ag", "Ag", "Ag", "Ag", "Ag", "Ag", "Ag", "Ag", "Ag", "Ag", "Ag", "Ag", "Ag", "Ag", "Ag", "Ag", "Ag", "Ag", "Ag", "Ag", "Ag", "Ag", "Ag", "Ag", "Ag", "Ag", "Ag", "Ag", "Ag", "Ag", "Ag", "Ag", "Ag", "Ag", "Ag", "Ag", "Ag", "Ag", "Ag", "Ag", "Ag", "Ag", "Ag", "Ag", "Ag", "Ag", "Ag", "Ag", "Ag", "Ag", "Ag", "Ag", "Ag", "Ag", "Ag", "Ag", "Ag", "Ag", "Ag", "Ag", "Ag", "Ag", "Ru", "Ag", "Ag", "Ag", "Ag", "Ag", "Ag"], "cell": [[8.707596, -2.902532, 0.0], [2.902532, 8.707596, 0.0], [2.322026, 1.161013, 21.199068]], "positions": [[11.024539, 4.085959, 16.880326], [5.211561, 4.16908, 17.151786], [5.301146, 7.00796, 17.150625], [2.244136, 1.180396, 17.156566], [11.037058, 1.114284, 17.157304], [12.462291, 5.512292, 19.144788], [6.671736, 5.546383, 19.214398], [9.592658, 2.668133, 19.15486], [3.800857, 2.618479, 19.142966], [3.738101, 5.564099, 19.143464], [-0.005136, 0.029853, 0.020031], [8.712084, 0.026292, 0.020368], [8.711446, 2.934997, 0.035932], [5.214505, 4.086305, 21.198918], [2.889013, 5.835347, 0.020812], [1.461727, 1.511441, 2.09032], [10.189441, 1.459185, 2.090026], [10.127516, 4.406902, 2.098931], [4.332119, 4.348644, 2.081265], [7.249392, 1.475206, 2.022466], [2.89642, 2.925223, 4.353033], [2.890296, 5.910189, 4.079835], [11.683837, 5.857606, 4.092413], [8.619481, 0.021489, 4.078233], [8.724414, 2.847522, 4.087346], [4.285682, 7.318791, 14.657921], [9.570631, -0.276775, 14.933319], [9.03854, 3.728008, 14.663493], [11.357048, 2.096554, 14.655129], [4.863364, 3.152473, 14.660626], [9.27283, 1.722723, 12.664289], [2.854014, 2.915563, 12.662956], [11.009633, 4.076401, 12.604732], [4.668306, 5.235662, 12.666309], [12.759714, 6.42927, 12.666802], [11.299144, 2.042744, 10.601968], [4.927068, 3.223056, 10.603837], [4.350049, 7.270516, 10.623622], [9.561652, -0.290606, 10.587495], [8.973002, 3.79693, 10.589733], [4.607245, 5.30213, 8.539466], [1.177027, 0.525969, 8.539835], [9.215558, 1.728656, 8.538934], [2.895068, 2.914291, 8.605828], [11.006335, 4.084866, 8.564066], [9.61968, -0.364424, 6.564162], [9.005501, 3.859108, 6.591292], [2.519589, 4.896938, 6.563685], [4.874951, 3.28652, 6.567808], [4.344855, 7.272796, 6.290243], [5.220352, 1.18507, 16.876869], [11.017515, 7.068632, 17.155472], [8.204554, 1.202955, 17.147953], [8.049808, 4.083998, 17.160555], [8.135629, 6.918516, 17.160007], [6.65492, 2.608109, 19.142598], [9.574246, -0.258827, 19.213874], [6.69102, 8.474775, 19.154076], [9.607414, 5.520424, 19.146755], [6.641923, -0.241285, 19.14313], [5.801374, 2.92943, 0.019903], [5.813166, 5.829484, 0.019103], [2.903711, 0.02951, 0.035734], [11.020754, 6.990146, 21.20558], [5.78872, 0.027655, 0.020647], [7.272707, 4.408567, 2.097459], [7.281273, 7.258823, 2.098413], [4.316053, 1.498454, 2.091437], [7.228511, -1.450647, 2.090202], [4.346959, 7.279944, 2.021929], [8.701532, 5.828551, 4.343695], [5.772654, 0.105813, 4.093471], [5.879349, 2.935663, 4.078994], [5.717424, 5.806865, 4.089693], [2.899242, -0.055623, 4.075671], [7.188246, 1.517019, 14.655983], [6.668362, 5.532307, 14.934608], [3.235204, 0.82769, 14.659191], [8.460894, 7.905703, 14.65985], [10.672507, 6.051855, 14.665595], [6.378226, 7.52342, 12.675479], [8.66366, 5.821942, 12.673595], [5.21322, 1.171594, 12.598547], [7.57474, -0.575768, 12.675633], [6.955615, 3.540071, 12.677277], [5.515264, -0.87484, 10.591127], [10.714706, 6.107311, 10.588776], [7.253311, 1.467457, 10.624269], [6.676909, 5.535029, 10.576731], [3.187022, 0.875043, 10.602748], [7.523994, -0.57918, 8.554176], [6.965985, 3.504701, 8.55446], [6.390179, 7.549844, 8.553985], [8.698447, 5.815747, 8.626558], [5.277413, 1.197661, 8.550106], [6.740432, 5.510021, 6.589632], [3.270084, 0.935167, 6.565484], [5.491204, -0.931392, 6.590559], [10.65681, 6.119829, 6.593907], [7.247705, 1.46733, 6.291451]]}, "relaxed_by_dft_angstrom": {"symbols": ["Ag", "Ag", "Ag", "Ag", "Ag", "Ag", "Ag", "Ag", "Ag", "Ag", "Ag", "Ag", "Ag", "Ag", "Ag", "Ag", "Ag", "Ag", "Ag", "Ag", "Ag", "Ag", "Ag", "Ag", "Ag", "Ag", "Ag", "Ag", "Ag", "Ag", "Ag", "Ag", "Ag", "Ag", "Ag", "Ag", "Ag", "Ag", "Ag", "Ag", "Ag", "Ag", "Ag", "Ag", "Ag", "Ag", "Ag", "Ag", "Ag", "Ag", "Ag", "Ag", "Ag", "Ag", "Ag", "Ag", "Ag", "Ag", "Ag", "Ag", "Ag", "Ag", "Ag", "Ag", "Ag", "Ag", "Ag", "Ag", "Ag", "Ag", "Ag", "Ag", "Ag", "Ag", "Ag", "Ag", "Ag", "Ag", "Ag", "Ag", "Ag", "Ag", "Ag", "Ag", "Ag", "Ag", "Ag", "Ag", "Ag", "Ag", "Ag", "Ag", "Ag", "Ru", "Ag", "Ag", "Ag", "Ag", "Ag", "Ag"], "cell": [[8.707596, -2.902532, 0.0], [2.902532, 8.707596, 0.0], [2.322026, 1.161013, 21.199068]], "positions": [[11.025017, 4.086341, 16.878733], [5.20969, 4.166832, 17.152751], [5.297611, 7.009867, 17.151666], [2.245215, 1.176909, 17.157584], [11.036979, 1.116237, 17.157635], [12.460512, 5.513891, 19.148726], [6.670813, 5.54547, 19.215405], [9.592821, 2.666415, 19.156892], [3.797094, 2.617723, 19.139825], [3.739362, 5.564533, 19.143713], [-0.005247, 0.029037, 0.017502], [8.713623, 0.025288, 0.018045], [8.711299, 2.933923, 0.032274], [5.212038, 4.086203, 21.197596], [2.889388, 5.836049, 0.018715], [1.462461, 1.508143, 2.083942], [10.188117, 1.459306, 2.084953], [10.128835, 4.404164, 2.093764], [4.333026, 4.348799, 2.072866], [7.24972, 1.474921, 2.015815], [2.898306, 2.924294, 4.35255], [2.891542, 5.903098, 4.076215], [11.680847, 5.851369, 4.083379], [8.624044, 0.019223, 4.073944], [8.721589, 2.850456, 4.080932], [4.288396, 7.32077, 14.664221], [9.57091, -0.276028, 14.945893], [9.036033, 3.731832, 14.670843], [11.355401, 2.095901, 14.661049], [4.862741, 3.158855, 14.667883], [9.273075, 1.721546, 12.673491], [2.854724, 2.915288, 12.668512], [11.010625, 4.079168, 12.609659], [4.663147, 5.239037, 12.672328], [12.760591, 6.429369, 12.674892], [11.29832, 2.044671, 10.607251], [4.927995, 3.225847, 10.608103], [4.350354, 7.27214, 10.622253], [9.559552, -0.292137, 10.594692], [8.971597, 3.792296, 10.601006], [4.616206, 5.292252, 8.539969], [1.168391, 0.537378, 8.541339], [9.225714, 1.736748, 8.541432], [2.894133, 2.913568, 8.609773], [11.017073, 4.083685, 8.564874], [9.619096, -0.354991, 6.558435], [9.019704, 3.851137, 6.576438], [2.529456, 4.899347, 6.562], [4.878275, 3.277135, 6.564232], [4.347329, 7.271355, 6.285603], [5.220076, 1.186791, 16.874278], [11.016579, 7.066207, 17.160836], [8.203119, 1.204523, 17.148593], [8.052801, 4.083449, 17.162136], [8.136206, 6.922118, 17.160753], [6.653333, 2.610945, 19.141358], [9.573686, -0.259579, 19.217719], [6.691212, 8.472053, 19.15433], [9.604427, 5.520254, 19.148792], [6.64368, -0.239761, 19.143145], [5.800146, 2.927458, 0.017112], [5.81381, 5.828655, 0.016261], [2.90246, 0.029923, 0.027912], [11.019191, 6.989801, 21.208227], [5.787738, 0.029067, 0.017969], [7.271851, 4.404923, 2.091309], [7.278841, 7.259871, 2.0914], [4.316432, 1.496677, 2.085232], [7.229807, -1.449945, 2.082692], [4.348067, 7.279632, 2.015311], [8.702673, 5.826815, 4.343634], [5.777401, 0.099576, 4.08511], [5.875245, 2.933828, 4.074685], [5.722482, 5.808048, 4.080082], [2.90194, -0.052821, 4.07336], [7.191234, 1.519762, 14.663301], [6.668213, 5.535015, 14.947121], [3.233448, 0.832809, 14.66668], [8.459922, 7.90749, 14.667662], [10.673059, 6.058351, 14.675687], [6.377688, 7.524778, 12.683469], [8.663855, 5.820885, 12.682745], [5.213569, 1.175643, 12.603748], [7.572969, -0.572771, 12.682802], [6.953149, 3.539079, 12.683515], [5.514149, -0.872955, 10.600847], [10.716184, 6.109545, 10.600233], [7.252622, 1.467675, 10.623004], [6.672408, 5.534838, 10.589727], [3.188338, 0.870867, 10.606113], [7.527162, -0.569067, 8.5509], [6.964555, 3.495785, 8.551504], [6.379647, 7.549027, 8.550677], [8.697745, 5.814431, 8.615922], [5.268092, 1.189224, 8.552478], [6.733627, 5.497087, 6.571577], [3.263105, 0.931564, 6.562632], [5.481365, -0.926056, 6.5759], [10.667299, 6.129821, 6.578469], [7.247922, 1.465996, 6.28697]]}}, {"cell": "Σ5(100) twist boundary with one Ru", "site": "in place of one Ag, 0.0 Å from site 2, 12 neighbours at 2.94–3.03 Å and the next at 4.06, +1.9 µB", "energy_from_the_grain_eV": 0.127, "dft_version": "0.2.0", "k_mesh": [4, 4, 2], "energy_eV": -758673.7363827744, "stress_GPa": [[1.2294, -0.0254, -0.0097], [-0.0254, 1.2696, -0.006], [-0.0097, -0.006, 0.4708]], "total_site_moment_bohr_magnetons": 1.84, "start_made_by": "relaxation in the learned potential PET-OMat", "start_angstrom": {"symbols": ["Ag", "Ag", "Ag", "Ag", "Ag", "Ag", "Ag", "Ag", "Ag", "Ag", "Ag", "Ag", "Ag", "Ag", "Ag", "Ag", "Ag", "Ag", "Ag", "Ag", "Ag", "Ag", "Ag", "Ag", "Ag", "Ag", "Ag", "Ag", "Ag", "Ag", "Ag", "Ag", "Ag", "Ag", "Ag", "Ag", "Ag", "Ag", "Ag", "Ag", "Ag", "Ag", "Ag", "Ag", "Ag", "Ag", "Ag", "Ag", "Ag", "Ag", "Ru", "Ag", "Ag", "Ag", "Ag", "Ag", "Ag", "Ag", "Ag", "Ag", "Ag", "Ag", "Ag", "Ag", "Ag", "Ag", "Ag", "Ag", "Ag", "Ag", "Ag", "Ag", "Ag", "Ag", "Ag", "Ag", "Ag", "Ag", "Ag", "Ag", "Ag", "Ag", "Ag", "Ag", "Ag", "Ag", "Ag", "Ag", "Ag", "Ag", "Ag", "Ag", "Ag", "Ag", "Ag", "Ag", "Ag", "Ag", "Ag", "Ag"], "cell": [[8.707596, -2.902532, 0.0], [2.902532, 8.707596, 0.0], [2.322026, 1.161013, 21.199068]], "positions": [[11.022115, 4.085701, 16.883171], [5.217607, 4.117192, 17.161217], [5.291617, 6.982837, 17.155423], [2.290728, 1.186607, 17.164394], [11.011711, 1.117124, 17.160544], [12.460422, 5.512304, 19.131244], [6.669542, 5.544154, 19.20523], [9.589332, 2.666009, 19.141793], [3.811755, 2.604664, 19.116619], [3.737242, 5.560702, 19.130595], [-0.003862, 0.024127, 0.002659], [8.717592, 0.019503, -0.004589], [8.708026, 2.933031, 0.018767], [5.211521, 4.083963, 21.187027], [2.892105, 5.838286, -0.00455], [1.461695, 1.507119, 2.074185], [10.185107, 1.457452, 2.073035], [10.122556, 4.401283, 2.074358], [4.328622, 4.350307, 2.064521], [7.249333, 1.473815, 2.00327], [2.895668, 2.923765, 4.339539], [2.883429, 5.904308, 4.065443], [11.678644, 5.841498, 4.065654], [8.624125, 0.013852, 4.06278], [8.708469, 2.850827, 4.062232], [4.287469, 7.311557, 14.667337], [9.570382, -0.273573, 14.954763], [9.041676, 3.741549, 14.672006], [11.352659, 2.100675, 14.667666], [4.836417, 3.118953, 14.709883], [9.266423, 1.71976, 12.699521], [2.85446, 2.914168, 12.690693], [11.016145, 4.07889, 12.615813], [4.669591, 5.222608, 12.699732], [12.775934, 6.436653, 12.700963], [11.310078, 2.044205, 10.623107], [4.928849, 3.21527, 10.625475], [4.353715, 7.271396, 10.638967], [9.562727, -0.278193, 10.609791], [8.981968, 3.77954, 10.62314], [4.637321, 5.274368, 8.54998], [1.151033, 0.556595, 8.551286], [9.244463, 1.758909, 8.549937], [2.896264, 2.915276, 8.619262], [11.055992, 4.073797, 8.55941], [9.624785, -0.33255, 6.558279], [9.046129, 3.8434, 6.55942], [2.550032, 4.893982, 6.558901], [4.871917, 3.258972, 6.562039], [4.345063, 7.271494, 6.285809], [5.220389, 1.182606, 16.922504], [11.037365, 7.062367, 17.15696], [8.151983, 1.19225, 17.160573], [8.052083, 4.10285, 17.161627], [8.12425, 6.96396, 17.165582], [6.639344, 2.593861, 19.115429], [9.573046, -0.261498, 19.205281], [6.702463, 8.486207, 19.1239], [9.602912, 5.521169, 19.132355], [6.626851, -0.231127, 19.115101], [5.793062, 2.922859, -0.004701], [5.810934, 5.831189, 0.001481], [2.90229, 0.029353, 0.027301], [11.01352, 6.993538, 21.181247], [5.78785, 0.029281, 0.002935], [7.265862, 4.40926, 2.072684], [7.282922, 7.262058, 2.074123], [4.317328, 1.499325, 2.075569], [7.232104, -1.454256, 2.064995], [4.345486, 7.277277, 2.005602], [8.700032, 5.829748, 4.336012], [5.787002, 0.10092, 4.066545], [5.87246, 2.938993, 4.063541], [5.719697, 5.818775, 4.064365], [2.904388, -0.053224, 4.064503], [7.156077, 1.548014, 14.705658], [6.669314, 5.532755, 14.955528], [3.269681, 0.797637, 14.708533], [8.491274, 7.937347, 14.705575], [10.683847, 6.05369, 14.672454], [6.381464, 7.520012, 12.69966], [8.665245, 5.832321, 12.692263], [5.211402, 1.176983, 12.622523], [7.576557, -0.565249, 12.70015], [6.954481, 3.539529, 12.700981], [5.508715, -0.855915, 10.62674], [10.736257, 6.120339, 10.623359], [7.253762, 1.469708, 10.64137], [6.661496, 5.527028, 10.609888], [3.179799, 0.874419, 10.625982], [7.539537, -0.528777, 8.549399], [6.955081, 3.459641, 8.549618], [6.344251, 7.563651, 8.549514], [8.701443, 5.81956, 8.619942], [5.251788, 1.171752, 8.559562], [6.723574, 5.473015, 6.557498], [3.240538, 0.940035, 6.56183], [5.454071, -0.910585, 6.559846], [10.677113, 6.161198, 6.562887], [7.249087, 1.468028, 6.283492]]}, "relaxed_by_dft_angstrom": {"symbols": ["Ag", "Ag", "Ag", "Ag", "Ag", "Ag", "Ag", "Ag", "Ag", "Ag", "Ag", "Ag", "Ag", "Ag", "Ag", "Ag", "Ag", "Ag", "Ag", "Ag", "Ag", "Ag", "Ag", "Ag", "Ag", "Ag", "Ag", "Ag", "Ag", "Ag", "Ag", "Ag", "Ag", "Ag", "Ag", "Ag", "Ag", "Ag", "Ag", "Ag", "Ag", "Ag", "Ag", "Ag", "Ag", "Ag", "Ag", "Ag", "Ag", "Ag", "Ru", "Ag", "Ag", "Ag", "Ag", "Ag", "Ag", "Ag", "Ag", "Ag", "Ag", "Ag", "Ag", "Ag", "Ag", "Ag", "Ag", "Ag", "Ag", "Ag", "Ag", "Ag", "Ag", "Ag", "Ag", "Ag", "Ag", "Ag", "Ag", "Ag", "Ag", "Ag", "Ag", "Ag", "Ag", "Ag", "Ag", "Ag", "Ag", "Ag", "Ag", "Ag", "Ag", "Ag", "Ag", "Ag", "Ag", "Ag", "Ag", "Ag"], "cell": [[8.707596, -2.902532, 0.0], [2.902532, 8.707596, 0.0], [2.322026, 1.161013, 21.199068]], "positions": [[11.022648, 4.086708, 16.880716], [5.207286, 4.13828, 17.158072], [5.291507, 6.992782, 17.157469], [2.271073, 1.1775, 17.160169], [11.019092, 1.118868, 17.162157], [12.459855, 5.513608, 19.141362], [6.669165, 5.544185, 19.210776], [9.58841, 2.66603, 19.154199], [3.806121, 2.603214, 19.12373], [3.737372, 5.559084, 19.140464], [-0.004372, 0.023724, 0.011029], [8.715215, 0.017634, 0.006531], [8.709458, 2.931933, 0.028168], [5.209661, 4.083591, 21.197612], [2.889733, 5.836834, 0.006308], [1.463166, 1.503378, 2.081859], [10.182749, 1.455727, 2.08128], [10.123651, 4.400835, 2.084609], [4.32829, 4.350634, 2.069297], [7.248649, 1.47389, 2.008747], [2.897177, 2.923072, 4.348336], [2.884406, 5.898635, 4.069334], [11.67658, 5.840394, 4.07031], [8.626088, 0.011873, 4.065356], [8.711632, 2.850688, 4.069199], [4.289375, 7.325885, 14.672142], [9.570206, -0.271752, 14.952166], [9.038387, 3.734442, 14.67301], [11.36315, 2.100372, 14.670288], [4.861867, 3.142167, 14.691054], [9.273806, 1.717657, 12.694586], [2.859867, 2.918042, 12.681655], [11.017677, 4.080825, 12.613188], [4.670202, 5.233132, 12.69269], [12.766904, 6.439589, 12.694709], [11.312213, 2.045603, 10.618494], [4.928562, 3.217863, 10.618686], [4.352635, 7.275532, 10.630772], [9.562329, -0.279736, 10.607514], [8.984076, 3.775549, 10.618368], [4.636352, 5.274822, 8.54646], [1.151307, 0.559448, 8.547003], [9.247664, 1.756283, 8.547684], [2.894192, 2.913779, 8.61973], [11.055293, 4.075196, 8.558748], [9.623436, -0.331391, 6.55348], [9.047593, 3.839676, 6.559056], [2.553026, 4.896373, 6.559503], [4.875174, 3.258263, 6.561944], [4.346664, 7.27135, 6.279369], [5.221129, 1.184782, 16.858255], [11.028155, 7.063666, 17.156885], [8.171466, 1.20322, 17.157959], [8.052884, 4.09531, 17.162357], [8.132397, 6.946123, 17.162155], [6.637908, 2.601416, 19.124893], [9.572132, -0.262223, 19.210808], [6.702709, 8.481356, 19.135829], [9.602979, 5.521828, 19.140645], [6.632105, -0.230514, 19.123431], [5.79397, 2.92577, 0.006534], [5.812578, 5.82923, 0.010856], [2.904172, 0.028839, 0.029129], [11.014217, 6.992504, 21.19465], [5.785214, 0.030035, 0.011362], [7.268989, 4.405598, 2.082088], [7.280959, 7.259516, 2.085194], [4.319733, 1.498164, 2.084647], [7.231405, -1.454036, 2.070477], [4.346592, 7.277416, 2.010971], [8.703124, 5.826472, 4.347113], [5.788432, 0.094994, 4.071389], [5.871038, 2.938251, 4.068426], [5.722308, 5.813965, 4.068507], [2.906169, -0.05124, 4.06837], [7.176374, 1.52373, 14.687938], [6.667543, 5.532886, 14.953049], [3.248876, 0.828471, 14.687907], [8.463106, 7.919768, 14.686423], [10.670141, 6.058926, 14.675199], [6.377098, 7.524241, 12.693765], [8.662565, 5.825498, 12.681773], [5.212361, 1.177729, 12.615861], [7.570066, -0.567332, 12.692201], [6.956703, 3.534294, 12.694118], [5.506828, -0.856664, 10.618597], [10.733732, 6.121443, 10.616396], [7.254414, 1.469775, 10.632166], [6.659526, 5.524924, 10.60634], [3.17922, 0.871626, 10.620315], [7.5395, -0.528956, 8.544702], [6.956627, 3.460595, 8.545669], [6.344456, 7.560266, 8.54581], [8.699744, 5.816891, 8.618736], [5.249098, 1.17335, 8.560818], [6.721546, 5.473591, 6.55463], [3.241732, 0.935669, 6.560914], [5.457325, -0.908716, 6.56022], [10.680473, 6.159702, 6.56164], [7.249682, 1.46779, 6.280003]]}}, {"cell": "Σ5(100) twist boundary with one Ru", "site": "in place of one Ag, 0.1 Å from site 1, with like sites only 2.71 Å apart, 10 neighbours at 2.66–2.93 Å and the next at 3.75, +1.6 µB", "energy_from_the_grain_eV": 0.139, "dft_version": "0.2.0", "k_mesh": [4, 4, 2], "energy_eV": -758673.7238939215, "stress_GPa": [[1.2674, -0.0535, -0.0448], [-0.0535, 1.2765, -0.0321], [-0.0448, -0.0321, 0.4388]], "total_site_moment_bohr_magnetons": 1.56, "start_made_by": "relaxation in the learned potential PET-OMat", "start_angstrom": {"symbols": ["Ag", "Ag", "Ag", "Ru", "Ag", "Ag", "Ag", "Ag", "Ag", "Ag", "Ag", "Ag", "Ag", "Ag", "Ag", "Ag", "Ag", "Ag", "Ag", "Ag", "Ag", "Ag", "Ag", "Ag", "Ag", "Ag", "Ag", "Ag", "Ag", "Ag", "Ag", "Ag", "Ag", "Ag", "Ag", "Ag", "Ag", "Ag", "Ag", "Ag", "Ag", "Ag", "Ag", "Ag", "Ag", "Ag", "Ag", "Ag", "Ag", "Ag", "Ag", "Ag", "Ag", "Ag", "Ag", "Ag", "Ag", "Ag", "Ag", "Ag", "Ag", "Ag", "Ag", "Ag", "Ag", "Ag", "Ag", "Ag", "Ag", "Ag", "Ag", "Ag", "Ag", "Ag", "Ag", "Ag", "Ag", "Ag", "Ag", "Ag", "Ag", "Ag", "Ag", "Ag", "Ag", "Ag", "Ag", "Ag", "Ag", "Ag", "Ag", "Ag", "Ag", "Ag", "Ag", "Ag", "Ag", "Ag", "Ag", "Ag"], "cell": [[8.707596, -2.902532, 0.0], [2.902532, 8.707596, 0.0], [2.322026, 1.161013, 21.199068]], "positions": [[11.049001, 4.069598, 16.888548], [5.253672, 4.232787, 17.144091], [5.391312, 7.129217, 17.098934], [2.305304, 1.243364, 17.23669], [11.083155, 1.102403, 17.15006], [12.536591, 5.535602, 19.112763], [6.712893, 5.580755, 19.191738], [9.634866, 2.676798, 19.142457], [3.835102, 2.63966, 19.116937], [3.787182, 5.599454, 19.119942], [0.041734, 0.04602, 0.002562], [8.757261, 0.046219, 0.005375], [8.76295, 2.949638, 0.012496], [5.254643, 4.107749, 21.174898], [2.938092, 5.854987, 0.006366], [1.50422, 1.521717, 2.072136], [10.231339, 1.474668, 2.071903], [10.170782, 4.41915, 2.082882], [4.375544, 4.366502, 2.064555], [7.285289, 1.494698, 2.002978], [2.914856, 2.929118, 4.334914], [2.932397, 5.91375, 4.066436], [11.721388, 5.86661, 4.083037], [8.661707, 0.038557, 4.050717], [8.757869, 2.860112, 4.064383], [4.219747, 7.293177, 14.67321], [9.614047, -0.341703, 15.013292], [8.993524, 3.707816, 14.666373], [11.298785, 2.084039, 14.656935], [4.786191, 3.121141, 14.711471], [9.22765, 1.688531, 12.692261], [2.811413, 2.882306, 12.693938], [10.965342, 4.068926, 12.624133], [4.622222, 5.20753, 12.699385], [12.716315, 6.41855, 12.708037], [11.265232, 2.025402, 10.630422], [4.881187, 3.195887, 10.623767], [4.302718, 7.253525, 10.639215], [9.517177, -0.299134, 10.608779], [8.934496, 3.760352, 10.625831], [4.588496, 5.258733, 8.545845], [1.103816, 0.539215, 8.552467], [9.204555, 1.741858, 8.55281], [2.853452, 2.905461, 8.617136], [11.011942, 4.055721, 8.56311], [9.585812, -0.350677, 6.560431], [8.994132, 3.832759, 6.576224], [2.498858, 4.886177, 6.544476], [4.832985, 3.242074, 6.556412], [4.328591, 7.261126, 6.287478], [5.17578, 1.187573, 16.89713], [11.131296, 7.046744, 17.166743], [8.228235, 1.210959, 17.141211], [8.086629, 4.095187, 17.171304], [8.232045, 6.910988, 17.149882], [6.687386, 2.627102, 19.126607], [9.619549, -0.241335, 19.206357], [6.741978, 8.506515, 19.133773], [9.66182, 5.527663, 19.145463], [6.693835, -0.230978, 19.126152], [5.840117, 2.947589, -0.001904], [5.856737, 5.851833, -0.002698], [2.949103, 0.053892, 0.017911], [11.070072, 7.000182, 21.190034], [5.831864, 0.04506, 0.000699], [7.313361, 4.419621, 2.07224], [7.327761, 7.277959, 2.068567], [4.360232, 1.520965, 2.080121], [7.27493, -1.440635, 2.066407], [4.387426, 7.30077, 2.006545], [8.723088, 5.829396, 4.338407], [5.829237, 0.108798, 4.063093], [5.916605, 2.962542, 4.080278], [5.765169, 5.842255, 4.051653], [2.95117, -0.042019, 4.061215], [7.144116, 1.495143, 14.679152], [6.646453, 5.51612, 14.939235], [3.17142, 0.758964, 14.761304], [8.400839, 7.897951, 14.651676], [10.596215, 6.048877, 14.705954], [6.319936, 7.512492, 12.68569], [8.614895, 5.804876, 12.6807], [5.148017, 1.161502, 12.631523], [7.533076, -0.587664, 12.702307], [6.899703, 3.511595, 12.702846], [5.460639, -0.870212, 10.622432], [10.689794, 6.104032, 10.626375], [7.204243, 1.447865, 10.638732], [6.611412, 5.507027, 10.608404], [3.129044, 0.858464, 10.621393], [7.493269, -0.545369, 8.542865], [6.906956, 3.441609, 8.555333], [6.301051, 7.548238, 8.550456], [8.659388, 5.808535, 8.622056], [5.207043, 1.154652, 8.555238], [6.683668, 5.455139, 6.564816], [3.191711, 0.930949, 6.570122], [5.404237, -0.921074, 6.542715], [10.638839, 6.138969, 6.561274], [7.228855, 1.456751, 6.286482]]}, "relaxed_by_dft_angstrom": {"symbols": ["Ag", "Ag", "Ag", "Ru", "Ag", "Ag", "Ag", "Ag", "Ag", "Ag", "Ag", "Ag", "Ag", "Ag", "Ag", "Ag", "Ag", "Ag", "Ag", "Ag", "Ag", "Ag", "Ag", "Ag", "Ag", "Ag", "Ag", "Ag", "Ag", "Ag", "Ag", "Ag", "Ag", "Ag", "Ag", "Ag", "Ag", "Ag", "Ag", "Ag", "Ag", "Ag", "Ag", "Ag", "Ag", "Ag", "Ag", "Ag", "Ag", "Ag", "Ag", "Ag", "Ag", "Ag", "Ag", "Ag", "Ag", "Ag", "Ag", "Ag", "Ag", "Ag", "Ag", "Ag", "Ag", "Ag", "Ag", "Ag", "Ag", "Ag", "Ag", "Ag", "Ag", "Ag", "Ag", "Ag", "Ag", "Ag", "Ag", "Ag", "Ag", "Ag", "Ag", "Ag", "Ag", "Ag", "Ag", "Ag", "Ag", "Ag", "Ag", "Ag", "Ag", "Ag", "Ag", "Ag", "Ag", "Ag", "Ag", "Ag"], "cell": [[8.707596, -2.902532, 0.0], [2.902532, 8.707596, 0.0], [2.322026, 1.161013, 21.199068]], "positions": [[11.04195, 4.074928, 16.884954], [5.255056, 4.210788, 17.145596], [5.346078, 7.084632, 17.123608], [2.294218, 1.220631, 17.170081], [11.086065, 1.106795, 17.15389], [12.520159, 5.536707, 19.135197], [6.708369, 5.581569, 19.202818], [9.637081, 2.672281, 19.150067], [3.836122, 2.638243, 19.126152], [3.78599, 5.593006, 19.130162], [0.044492, 0.04584, 0.018961], [8.760238, 0.043162, 0.013481], [8.757316, 2.947678, 0.023817], [5.256959, 4.108881, 21.190218], [2.934358, 5.856255, 0.01543], [1.509794, 1.519047, 2.082312], [10.229273, 1.474153, 2.078086], [10.169201, 4.420117, 2.09129], [4.377181, 4.368097, 2.071862], [7.284075, 1.493748, 2.009893], [2.915745, 2.929731, 4.344698], [2.931225, 5.908885, 4.069887], [11.716877, 5.865467, 4.084028], [8.665415, 0.037509, 4.054897], [8.757185, 2.863314, 4.069286], [4.235059, 7.302454, 14.674517], [9.595839, -0.321905, 14.989556], [8.99088, 3.710668, 14.6658], [11.302561, 2.084172, 14.658418], [4.801001, 3.135854, 14.699219], [9.228528, 1.690622, 12.688943], [2.813566, 2.886908, 12.68244], [10.969749, 4.064466, 12.619139], [4.620472, 5.215922, 12.692301], [12.7151, 6.415874, 12.699178], [11.262803, 2.024206, 10.623218], [4.87969, 3.200801, 10.618458], [4.303445, 7.253387, 10.631033], [9.515353, -0.301095, 10.605543], [8.93517, 3.757086, 10.623313], [4.588944, 5.257458, 8.542276], [1.103955, 0.538922, 8.548117], [9.204884, 1.7383, 8.550978], [2.852205, 2.904099, 8.615666], [11.009852, 4.054955, 8.563953], [9.583805, -0.35048, 6.558218], [8.996302, 3.828306, 6.575374], [2.503375, 4.887771, 6.545091], [4.838106, 3.238278, 6.557631], [4.331007, 7.259529, 6.280967], [5.19919, 1.201911, 16.88943], [11.104709, 7.055107, 17.162327], [8.234543, 1.217638, 17.144263], [8.090192, 4.104197, 17.171009], [8.199582, 6.935622, 17.160092], [6.691542, 2.629824, 19.133923], [9.627722, -0.256339, 19.212357], [6.726646, 8.512663, 19.136512], [9.655216, 5.531801, 19.146221], [6.692151, -0.227211, 19.129073], [5.839762, 2.947664, 0.005737], [5.854441, 5.853219, 0.003442], [2.951623, 0.05248, 0.022293], [11.064102, 7.00113, 21.20035], [5.833581, 0.044248, 0.00571], [7.310536, 4.41745, 2.078298], [7.32582, 7.277722, 2.074774], [4.362376, 1.520854, 2.088004], [7.276444, -1.437986, 2.069162], [4.389075, 7.29986, 2.011976], [8.721217, 5.828075, 4.348168], [5.830118, 0.102329, 4.066591], [5.91378, 2.96085, 4.085315], [5.768479, 5.840066, 4.056664], [2.953944, -0.041127, 4.067747], [7.1526, 1.491326, 14.678917], [6.647416, 5.524059, 14.942797], [3.192441, 0.780261, 14.70009], [8.40749, 7.892495, 14.65412], [10.609815, 6.048182, 14.699384], [6.325844, 7.507585, 12.67654], [8.621299, 5.803045, 12.675777], [5.15962, 1.163926, 12.617618], [7.531375, -0.586528, 12.694761], [6.900218, 3.513403, 12.697162], [5.462957, -0.871482, 10.616809], [10.690385, 6.102102, 10.623893], [7.205612, 1.450714, 10.630297], [6.614239, 5.506408, 10.604591], [3.129503, 0.856297, 10.615281], [7.492455, -0.547747, 8.540438], [6.908952, 3.443874, 8.552693], [6.302386, 7.544729, 8.547263], [8.660345, 5.807242, 8.622858], [5.205474, 1.155833, 8.556781], [6.683055, 5.455859, 6.56236], [3.193545, 0.927593, 6.569093], [5.407979, -0.918577, 6.543953], [10.643421, 6.135168, 6.560791], [7.230788, 1.456151, 6.283783]]}}], "run_times": ["r²SCAN equation of state in the DFT code (1 atoms): 14 s on 16 vCPUs (Intel Xeon).", "vibrations with the learned potential PET-OMat (108 atoms): 63 s on 16 vCPUs (Intel Xeon).", "search for sites, and vibrations, with the learned potential PET-OMat, 4 runs (88 to 108 atoms): 109 to 183 s each on 16 vCPUs (AMD EPYC, Intel Xeon).", "r²SCAN relaxation, 4 runs (88 to 108 atoms): 119 to 204 s each on 16 vCPUs (AMD EPYC, Intel Xeon).", "r²SCAN relaxation, 11 runs (88 to 108 atoms): 475 to 1,730 s each on 60 vCPUs (AMD EPYC, Intel Xeon).", "search for the boundary's structure with the learned potential PET-OMat, 3 runs (88 to 100 atoms): 48 to 56 s each on 16 vCPUs (Intel Xeon)."]}